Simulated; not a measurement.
{"series": "On fluorides and fluorinated surfaces, SiHCl(CH₃)₂ hands one Cl to a metal atom, and leaves with one of the surface's halogen atoms", "what_changes": "the surface", "about": "These values are gathered from the members' own records, and the series may have further members that aren't given here. A pair of members is compared in the methods that have both. The methods disagree on it if two put it in opposite orders, each by more than any stated margin, and it's otherwise too close to tell if one is within that margin. Signs are counted likewise. A percentage is null where the mean size is within the margin. Agreement between methods doesn't show that they're right.", "quantities": [{"quantity": "the barrier from the lowest earlier minimum on the surface to the saddle, in eV", "methods_and_checks": [{"for": ["CaF₂(111)", "CdF₂(111)", "GaF₃(01-12) at its fivefold site", "GaF₃(01-12) at its sixfold site", "GaN(0001), with three F for every four top Ga atoms", "HfF₄(100)", "HfF₄(100) with one added HfF₄ unit", "InF₃(01-12)", "LaF₃(0001)", "LiF(100)", "MgF₂(110)", "ScF₃(100) at its fivefold site", "SnF₄(001)", "YF₃(010)", "ZnF₂(110)", "ZnF₂(110) with one added ZnF₂ unit", "amorphous AlF₃", "amorphous AlOF", "amorphous Al₂O₃ with 7.2 F per nm²", "amorphous GaF₃", "amorphous HfF₄", "amorphous HfOF₂", "amorphous HfO₂ with 6.7 F per nm²", "amorphous ZrF₄", "fluorinated bixbyite In₂O₃(111), with 3.4 F per nm²", "fluorinated bixbyite Y₂O₃(111), with 3.1 F per nm²", "fluorinated monoclinic HfO₂(-111), with 18.3 F per nm²", "fluorinated monoclinic ZrO₂(-111), with 18.0 F per nm²", "fluorinated rutile SnO₂(110), with 9.3 F per nm²", "fluorinated wurtzite ZnO(10-10), with 11.9 F per nm²", "fluorinated α-Al₂O₃(0001), with 10.2 F per nm²", "fluorinated α-Al₂O₃(0001), with 15.3 F per nm²", "fluorinated β-Ga₂O₃(010), with 11.6 F per nm²", "α-AlF₃(01-12) at its fivefold site", "α-AlF₃(01-12) at its sixfold site", "α-AlF₃(01-12) with one added AlF₃ unit", "α-AlF₃(11-20)", "β-PbF₂(111)", "β-ZrF₄(-111)", "β-ZrF₄(100)", "β-ZrF₄(100) with one added ZrF₄ unit"], "about": "A model of a step in thermal atomic layer etching. Materials and reagents are varied systematically, so this pair needn't be a known or workable etch. A star marks what is bound to the surface. Each gas is the one written molecule, though some would condense or form dimers, as those of Al and Ga do strongly. Plane-wave PAW DFT on slabs in the DFT code, with no zero-point terms. A learned potential proposed the structures, r²SCAN+rVV10 converged them, and any other method is a single point on those. This sort missed our check against the temperatures at which chlorosilanes begin to exchange Cl for F on fluoride powders, which tests only an order. Over 14 cases, the path's highest point over the free reagent in r²SCAN+rVV10 put 16 of 22 like pairs (73%) in the measured order, where the mark was 75% and chance gives 50%. No other reagent or sort of surface was tested. Si(CH₃)₄, which doesn't react, lay above SiCl₄ on 5 of the 5 fluorides that have both values, where the mark was 5 of 6. No single step's measured barrier was found. RPBE has no dispersion term, so can put a state that dispersion binds, as it does a large adsorbed molecule, far too high. The methods' agreement is therefore also counted without it. A search with twice the effort and another seed led DFT to a highest saddle or a product over 0.1 eV lower in 8 of 28 repeated cases (by up to 1.19 eV), and to another sort of outcome in 3. On bare oxides alone, it found a lower one in 4 of 7. "}, {"for": ["amorphous SiO₂ with 4.1 F per nm²", "α-cristobalite SiO₂(101) with 4.9 F per nm²", "β-Si₃N₄(0001) with 6.0 F and 6.0 NH per nm²"], "about": "A model of a step in thermal atomic layer etching. Materials and reagents are varied systematically, so this pair needn't be a known or workable etch. A star marks what is bound to the surface. Each gas is the one written molecule, though some would condense or form dimers, as those of Al and Ga do strongly. Plane-wave PAW DFT on slabs in the DFT code, with no zero-point terms. A learned potential proposed the structures, r²SCAN+rVV10 converged them, and any other method is a single point on those. This sort missed our check against the temperatures at which chlorosilanes begin to exchange Cl for F on fluoride powders, which tests only an order. Over 14 cases, the path's highest point over the free reagent in r²SCAN+rVV10 put 16 of 22 like pairs (73%) in the measured order, where the mark was 75% and chance gives 50%. No other reagent or sort of surface was tested. Si(CH₃)₄, which doesn't react, lay above SiCl₄ on 5 of the 5 fluorides that have both values, where the mark was 5 of 6. No single step's measured barrier was found. RPBE has no dispersion term, so can put a state that dispersion binds, as it does a large adsorbed molecule, far too high. The methods' agreement is therefore also counted without it. A value “on a cluster” is a hybrid's on the slab, corrected to the named method on a cluster that is cut from it, and so isn't independent of that hybrid's. A search with twice the effort and another seed led DFT to a highest saddle or a product over 0.1 eV lower in 8 of 28 repeated cases (by up to 1.19 eV), and to another sort of outcome in 3. On bare oxides alone, it found a lower one in 4 of 7. "}], "members": [{"member": "CaF₂(111)", "note": "F* + SiHCl(CH₃)₂ → Cl* + SiHF(CH₃)₂. Si goes to a bridging F of the same Ca atom. Another pose relaxed to a reacted state, so there may be an easier way. Its own record lists a doubt.", "r²SCAN+rVV10": 0.56, "HSE06-D3(BJ)": 0.56, "rev-vdW-DF2": 0.63, "RPBE": 0.92, "ωB97M-V": 0.61}, {"member": "CdF₂(111)", "note": "F* + SiHCl(CH₃)₂ → Cl* + SiHF(CH₃)₂. Si goes to a bridging F of the same Cd atom.", "r²SCAN+rVV10": 0.22, "HSE06-D3(BJ)": 0.22, "rev-vdW-DF2": 0.27, "RPBE": 0.6, "ωB97M-V": 0.27}, {"member": "GaF₃(01-12) at its fivefold site", "note": "F* + SiHCl(CH₃)₂ → Cl* + SiHF(CH₃)₂. Si goes to a terminal F that isn't bonded to that Ga atom. Once the gas had left, the ligand moved to another atom.", "r²SCAN+rVV10": 0.49, "HSE06-D3(BJ)": 0.5, "rev-vdW-DF2": 0.47, "RPBE": 0.53, "ωB97M-V": 0.48}, {"member": "GaF₃(01-12) at its sixfold site", "note": "F* + SiHCl(CH₃)₂ → Cl* + SiHF(CH₃)₂. Si goes to a terminal F of the same Ga atom. DFT also followed a path whose top lies 0.61 eV lower. Its own record lists a doubt.", "r²SCAN+rVV10": 0.96, "HSE06-D3(BJ)": 0.96, "rev-vdW-DF2": 0.87, "RPBE": 0.78, "ωB97M-V": 0.84}, {"member": "GaN(0001), with three F for every four top Ga atoms", "note": "F* + SiHCl(CH₃)₂ → Cl* + SiHF(CH₃)₂. Si goes to a bridging F that isn't bonded to that Ga atom. Another pose relaxed to a reacted state, so there may be an easier way. The path starts after a move of one of the surface's F, whose barrier is unknown. In r²SCAN+rVV10 this path's own products lie 0.4 eV above the saddle. Its own record lists a doubt.", "r²SCAN+rVV10": 0.43, "HSE06-D3(BJ)": 0.65, "rev-vdW-DF2": 0.49, "RPBE": 0.9, "ωB97M-V": 0.38}, {"member": "HfF₄(100)", "note": "F* + SiHCl(CH₃)₂ → Cl* + SiHF(CH₃)₂. Si goes to a terminal F of the same Hf atom.", "r²SCAN+rVV10": 0.85, "HSE06-D3(BJ)": 0.84, "rev-vdW-DF2": 0.8, "RPBE": 0.76, "ωB97M-V": 0.86}, {"member": "HfF₄(100) with one added HfF₄ unit", "note": "F* + SiHCl(CH₃)₂ → Cl* + SiHF(CH₃)₂. Si goes to a terminal F of the same Hf atom. Its starting surface lies 0.1 eV above its lowest form. Its own record lists a doubt. It counts from the gas bound at another site.", "r²SCAN+rVV10": 0.84, "HSE06-D3(BJ)": 0.83, "rev-vdW-DF2": 0.74, "RPBE": 0.38, "ωB97M-V": 0.85}, {"member": "InF₃(01-12)", "note": "F* + SiHCl(CH₃)₂ → Cl* + SiHF(CH₃)₂. Si goes to a bridging F of the same In atom.", "r²SCAN+rVV10": 0.25, "HSE06-D3(BJ)": 0.23, "rev-vdW-DF2": 0.21, "RPBE": 0.29, "ωB97M-V": 0.21}, {"member": "LaF₃(0001)", "note": "F* + SiHCl(CH₃)₂ → Cl* + SiHF(CH₃)₂. Si goes to a bridging F of the same La atom. Its own record lists a doubt.", "r²SCAN+rVV10": 0.57, "HSE06-D3(BJ)": 0.57, "rev-vdW-DF2": 0.61, "RPBE": 0.8, "ωB97M-V": 0.57}, {"member": "LiF(100)", "note": "F* + SiHCl(CH₃)₂ → Cl* + SiHF(CH₃)₂. Si goes to a bridging F that isn't bonded to that Li atom. In r²SCAN+rVV10 this path's own products lie 1.0 eV above the saddle. Its path ends far above the lowest product."}, {"member": "MgF₂(110)", "note": "F* + SiHCl(CH₃)₂ → Cl* + SiHF(CH₃)₂. Si goes to a bridging F that isn't bonded to that Mg atom. In r²SCAN+rVV10 this path's own products lie 0.1 eV above the saddle. Once the gas had left, the ligand moved to another atom.", "r²SCAN+rVV10": 0.85, "HSE06-D3(BJ)": 0.89, "rev-vdW-DF2": 0.83, "RPBE": 0.91, "ωB97M-V": 0.83}, {"member": "ScF₃(100) at its fivefold site", "note": "F* + SiHCl(CH₃)₂ → Cl* + SiHF(CH₃)₂. Si goes to a terminal F that isn't bonded to that Sc atom. In r²SCAN+rVV10 this path's own products lie 0.3 eV above the saddle.", "r²SCAN+rVV10": 0.37, "HSE06-D3(BJ)": 0.41, "rev-vdW-DF2": 0.45, "RPBE": 0.63, "ωB97M-V": 0.32}, {"member": "SnF₄(001)", "note": "F* + SiHCl(CH₃)₂ → Cl* + SiHF(CH₃)₂. Si goes to a terminal F of the same Sn atom. The path starts after a move of one of the surface's F, whose barrier is unknown. Its own record lists a doubt.", "r²SCAN+rVV10": 0.71, "HSE06-D3(BJ)": 0.69, "rev-vdW-DF2": 0.77, "RPBE": 0.96, "ωB97M-V": 0.66}, {"member": "YF₃(010)", "note": "F* + SiHCl(CH₃)₂ → Cl* + SiHF(CH₃)₂. Si goes to a bridging F of the same Y atom.", "r²SCAN+rVV10": 0.75, "HSE06-D3(BJ)": 0.77, "rev-vdW-DF2": 0.77, "RPBE": 1.04, "ωB97M-V": 0.77}, {"member": "ZnF₂(110)", "note": "F* + SiHCl(CH₃)₂ → Cl* + SiHF(CH₃)₂. Si goes to a bridging F that isn't bonded to that Zn atom.", "r²SCAN+rVV10": 0.9, "HSE06-D3(BJ)": 0.87, "rev-vdW-DF2": 0.87, "RPBE": 0.84, "ωB97M-V": 0.83}, {"member": "ZnF₂(110) with one added ZnF₂ unit", "note": "F* + SiHCl(CH₃)₂ → Cl* + SiHF(CH₃)₂. Si goes to a bridging F of the same Zn atom. In r²SCAN+rVV10 this path's own products lie 0.4 eV above the saddle. Its own record lists a doubt.", "r²SCAN+rVV10": 0.32, "HSE06-D3(BJ)": 0.35, "rev-vdW-DF2": 0.38, "RPBE": 0.78, "ωB97M-V": 0.32}, {"member": "amorphous AlF₃", "note": "F* + SiHCl(CH₃)₂ → Cl* + SiHF(CH₃)₂. Si goes to a terminal F of the same Al atom. No path was converged up to one of its minima, so a higher saddle may lie there. Its own record lists a doubt. It counts from the gas bound at another site.", "r²SCAN+rVV10": 1.35, "HSE06-D3(BJ)": 1.42, "rev-vdW-DF2": 1.28, "RPBE": 1.14, "ωB97M-V": 1.35}, {"member": "amorphous AlOF", "note": "No reliable value was found."}, {"member": "amorphous Al₂O₃ with 7.2 F per nm²", "note": "F* + SiHCl(CH₃)₂ → Cl* + SiHF(CH₃)₂. Si goes to a terminal F of the same Al atom. It's on the prepared surface, which can rebuild to a lower form. Its own record lists a doubt. It counts from the gas bound at another site.", "r²SCAN+rVV10": 0.93, "HSE06-D3(BJ)": 0.98, "rev-vdW-DF2": 0.91, "RPBE": 0.85, "ωB97M-V": 0.99}, {"member": "amorphous GaF₃", "note": "F* + SiHCl(CH₃)₂ → Cl* + SiHF(CH₃)₂. Si goes to a terminal F of the same Ga atom. Its own record lists a doubt.", "r²SCAN+rVV10": 0.27, "HSE06-D3(BJ)": 0.26, "rev-vdW-DF2": 0.25, "RPBE": 0.42, "ωB97M-V": 0.25}, {"member": "amorphous HfF₄", "note": "F* + SiHCl(CH₃)₂ → Cl* + SiHF(CH₃)₂. Si goes to a terminal F of the same Hf atom. Its own record lists a doubt.", "r²SCAN+rVV10": 0.62, "HSE06-D3(BJ)": 0.61, "rev-vdW-DF2": 0.57, "RPBE": 0.58, "ωB97M-V": 0.64}, {"member": "amorphous HfOF₂", "note": "F* + SiHCl(CH₃)₂ → Cl* + SiHF(CH₃)₂. Si goes to a terminal F of the same Hf atom. No path was converged up to one of its minima, so a higher saddle may lie there. Its starting surface lies 0.2 eV above its lowest form. Its own record lists a doubt. It counts from the gas bound at another site.", "r²SCAN+rVV10": 1.03, "HSE06-D3(BJ)": 1.06, "rev-vdW-DF2": 0.9, "RPBE": 0.49, "ωB97M-V": 1.04}, {"member": "amorphous HfO₂ with 6.7 F per nm²", "note": "F* + SiHCl(CH₃)₂ → Cl* + SiHF(CH₃)₂. Si goes to a terminal F of the same Hf atom. No path was converged up to one of its minima, so a higher saddle may lie there. The whole face can rebuild to a lower form. Its starting surface lies 0.2 eV above its lowest form. Its own record lists a doubt. It counts from the gas bound at another site.", "r²SCAN+rVV10": 1.04, "HSE06-D3(BJ)": 1.22, "rev-vdW-DF2": 1.02, "RPBE": 0.72, "ωB97M-V": 1.07}, {"member": "amorphous SiO₂ with 4.1 F per nm²", "note": "F* + SiHCl(CH₃)₂ → Cl* + SiHF(CH₃)₂. Si goes to a terminal F of the same Si atom. It's on the prepared surface, which can rebuild to a lower form. Its own record lists a doubt.", "r²SCAN+rVV10": 1.8, "CCSD(T) on a cluster": 2.02, "HSE06-D3(BJ)": 1.88, "rev-vdW-DF2": 1.72, "RPBE": 1.71, "ωB97M-V": 1.82}, {"member": "amorphous ZrF₄", "note": "F* + SiHCl(CH₃)₂ → Cl* + SiHF(CH₃)₂. Si goes to a terminal F of the same Zr atom. Its own record lists a doubt.", "r²SCAN+rVV10": 0.74, "HSE06-D3(BJ)": 0.82, "rev-vdW-DF2": 0.71, "RPBE": 0.5, "ωB97M-V": 0.78}, {"member": "fluorinated bixbyite In₂O₃(111), with 3.4 F per nm²", "note": "F* + SiHCl(CH₃)₂ → Cl* + SiHF(CH₃)₂. Si goes to a bridging F of the same In atom. No path was converged up to one of its minima, so a higher saddle may lie there. Its own record lists a doubt. It counts from the gas bound at another site. ", "r²SCAN+rVV10": 1.23, "HSE06-D3(BJ)": 1.23, "rev-vdW-DF2": 1.2, "RPBE": 1.35, "ωB97M-V": 1.19}, {"member": "fluorinated bixbyite Y₂O₃(111), with 3.1 F per nm²", "note": "F* + SiHCl(CH₃)₂ → Cl* + SiHF(CH₃)₂. Si goes to a bridging F of the same Y atom. Its own record lists a doubt. It counts from the gas bound at another site. ", "r²SCAN+rVV10": 1.21, "HSE06-D3(BJ)": 1.29, "rev-vdW-DF2": 1.25, "RPBE": 1.44, "ωB97M-V": 1.27}, {"member": "fluorinated monoclinic HfO₂(-111), with 18.3 F per nm²", "note": "F* + SiHCl(CH₃)₂ → Cl* + SiHF(CH₃)₂. Si goes to a terminal F of the same Hf atom. In r²SCAN+rVV10 this path's own products lie 0.5 eV above the saddle. It's on the prepared surface, which can rebuild to a lower form. Its own record lists a doubt.", "r²SCAN+rVV10": 1.1, "HSE06-D3(BJ)": 1.18, "rev-vdW-DF2": 1.07, "RPBE": 1.22, "ωB97M-V": 1.05}, {"member": "fluorinated monoclinic ZrO₂(-111), with 18.0 F per nm²", "note": "F* + SiHCl(CH₃)₂ → Cl* + SiHF(CH₃)₂. Si goes to a terminal F of the same Zr atom. In r²SCAN+rVV10 this path's own products lie 0.4 eV above the saddle. It's on the prepared surface, which can rebuild to a lower form. Its own record lists a doubt.", "r²SCAN+rVV10": 1.09, "HSE06-D3(BJ)": 1.15, "rev-vdW-DF2": 1.04, "RPBE": 1.13, "ωB97M-V": 1.09}, {"member": "fluorinated rutile SnO₂(110), with 9.3 F per nm²", "note": "F* + SiHCl(CH₃)₂ → Cl* + SiHF(CH₃)₂. Si goes to a terminal F of the same Sn atom. Its own record lists a doubt.", "r²SCAN+rVV10": 1.09, "HSE06-D3(BJ)": 1.17, "rev-vdW-DF2": 1.08, "RPBE": 1.6}, {"member": "fluorinated wurtzite ZnO(10-10), with 11.9 F per nm²", "note": "F* + SiHCl(CH₃)₂ → Cl* + SiHF(CH₃)₂. Si goes to a bridging F of the same Zn atom. In r²SCAN+rVV10 another proposed path, which wasn't followed, has a saddle 0.2 eV lower. It's on the prepared surface, which can rebuild to a lower form. Its own record lists a doubt. ", "r²SCAN+rVV10": 0.52, "HSE06-D3(BJ)": 0.55, "rev-vdW-DF2": 0.52, "RPBE": 0.6, "ωB97M-V": 0.53}, {"member": "fluorinated α-Al₂O₃(0001), with 10.2 F per nm²", "note": "F* + SiHCl(CH₃)₂ → Cl* + SiHF(CH₃)₂. Si goes to a terminal F of the same Al atom. It's on the prepared surface, which can rebuild to a lower form. Its own record lists a doubt.", "r²SCAN+rVV10": 0.49, "HSE06-D3(BJ)": 0.48, "rev-vdW-DF2": 0.46, "RPBE": 0.5, "ωB97M-V": 0.48}, {"member": "fluorinated α-Al₂O₃(0001), with 15.3 F per nm²", "note": "F* + SiHCl(CH₃)₂ → Cl* + SiHF(CH₃)₂. Si goes to a bridging F of the same Al atom. The path also pulls the metal atom from its site. Its path ends far above the lowest product."}, {"member": "fluorinated β-Ga₂O₃(010), with 11.6 F per nm²", "note": "F* + SiHCl(CH₃)₂ → Cl* + SiHF(CH₃)₂. Si goes to a terminal F that isn't bonded to that Ga atom. Once the gas had left, the ligand moved to another atom. It's on the prepared surface, which can rebuild to a lower form. Its own record lists a doubt.", "r²SCAN+rVV10": 0.54, "HSE06-D3(BJ)": 0.64, "rev-vdW-DF2": 0.61, "RPBE": 0.98, "ωB97M-V": 0.53}, {"member": "α-AlF₃(01-12) at its fivefold site", "note": "F* + SiHCl(CH₃)₂ → Cl* + SiHF(CH₃)₂. Si goes to a terminal F that isn't bonded to that Al atom. In r²SCAN+rVV10 this path's own products lie 0.5 eV above the saddle. Once the gas had left, the ligand moved to another atom.", "r²SCAN+rVV10": 0.6, "HSE06-D3(BJ)": 0.64, "rev-vdW-DF2": 0.61, "RPBE": 0.77, "ωB97M-V": 0.6}, {"member": "α-AlF₃(01-12) at its sixfold site", "note": "F* + SiHCl(CH₃)₂ → Cl* + SiHF(CH₃)₂. Si goes to a terminal F of the same Al atom. DFT also followed a path whose top lies 0.59 eV lower. Its path's highest saddle is another motion's."}, {"member": "α-AlF₃(01-12) with one added AlF₃ unit", "note": "F* + SiHCl(CH₃)₂ → Cl* + SiHF(CH₃)₂. Si goes to a bridging F of the same Al atom.", "r²SCAN+rVV10": 1.34, "HSE06-D3(BJ)": 1.42, "rev-vdW-DF2": 1.23, "RPBE": 1.35, "ωB97M-V": 1.32}, {"member": "α-AlF₃(11-20)", "note": "F* + SiHCl(CH₃)₂ → Cl* + SiHF(CH₃)₂. Si goes to a terminal F of the same Al atom. In r²SCAN+rVV10 this path's own products lie 0.4 eV above the saddle.", "r²SCAN+rVV10": 0.55, "HSE06-D3(BJ)": 0.56, "rev-vdW-DF2": 0.54, "RPBE": 0.65, "ωB97M-V": 0.54}, {"member": "α-cristobalite SiO₂(101) with 4.9 F per nm²", "note": "F* + SiHCl(CH₃)₂ → Cl* + SiHF(CH₃)₂. Si goes to a terminal F of the same Si atom.", "r²SCAN+rVV10": 1.9, "CCSD(T) on a cluster": 2.07, "HSE06-D3(BJ)": 1.92, "rev-vdW-DF2": 1.78, "RPBE": 1.93, "ωB97M-V": 1.88}, {"member": "β-PbF₂(111)", "note": "F* + SiHCl(CH₃)₂ → Cl* + SiHF(CH₃)₂. Si goes to a bridging F of the same Pb atom. With a first anionic ligand this site rebuilds locally, which in three cases gained only 0.1 to 0.2 eV in r²SCAN+rVV10. The other methods probably differ mostly over that, and not over the exchange. The vacancy rebuilds likewise. It's on the prepared surface, which can rebuild to a lower form. Its own record lists a doubt.", "r²SCAN+rVV10": 0.43, "HSE06-D3(BJ)": 0.4, "rev-vdW-DF2": 0.48, "RPBE": 0.56, "ωB97M-V": 0.49}, {"member": "β-Si₃N₄(0001) with 6.0 F and 6.0 NH per nm²", "note": "F* + SiHCl(CH₃)₂ → Cl* + SiHF(CH₃)₂. Si goes to a terminal F of the same Si atom. Its own record lists a doubt.", "r²SCAN+rVV10": 2.28, "CCSD(T) on a cluster": 2.39, "HSE06-D3(BJ)": 2.33, "rev-vdW-DF2": 2.19, "RPBE": 2.61, "ωB97M-V": 2.25}, {"member": "β-ZrF₄(-111)", "note": "F* + SiHCl(CH₃)₂ → Cl* + SiHF(CH₃)₂. Si goes to a terminal F of the same Zr atom. Its own record lists a doubt. It counts from the gas bound at another site.", "r²SCAN+rVV10": 0.95, "HSE06-D3(BJ)": 1.02, "rev-vdW-DF2": 0.94, "RPBE": 0.81, "ωB97M-V": 1.0}, {"member": "β-ZrF₄(100)", "note": "F* + SiHCl(CH₃)₂ → Cl* + SiHF(CH₃)₂. Si goes to a terminal F of the same Zr atom.", "r²SCAN+rVV10": 0.87, "HSE06-D3(BJ)": 0.88, "rev-vdW-DF2": 0.82, "RPBE": 0.79, "ωB97M-V": 0.9}, {"member": "β-ZrF₄(100) with one added ZrF₄ unit", "note": "F* + SiHCl(CH₃)₂ → Cl* + SiHF(CH₃)₂. Si goes to a terminal F of the same Zr atom. Its starting surface lies 0.1 eV above its lowest form. Its own record lists a doubt. It counts from the gas bound at another site.", "r²SCAN+rVV10": 0.86, "HSE06-D3(BJ)": 0.87, "rev-vdW-DF2": 0.77, "RPBE": 0.42, "ωB97M-V": 0.9}], "agreement": {"margin": 0.03, "all methods but RPBE and CCSD(T) on a cluster": {"on_each_member's_sign": {"agree": 40, "disagree": 0}, "on_each_pair's_order": {"agree": 685, "disagree": 25, "too_close_to_tell": 70}}, "all methods": {"on_each_member's_sign": {"agree": 40, "disagree": 0}, "on_each_pair's_order": {"agree": 530, "disagree": 180, "too_close_to_tell": 70}}, "HSE06-D3(BJ) against r²SCAN+rVV10": {"on_each_member's_sign": {"agree": 40, "disagree": 0}, "on_each_pair's_order": {"agree": 718, "disagree": 10, "too_close_to_tell": 52}, "mean_difference": 0.0355, "mean_absolute_difference_as_percent_of_the_mean_size": 5.1, "mean_absolute_difference_in_changes_between_members_as_percent_of_their_mean_size": 11.4}, "rev-vdW-DF2 against r²SCAN+rVV10": {"on_each_member's_sign": {"agree": 40, "disagree": 0}, "on_each_pair's_order": {"agree": 709, "disagree": 4, "too_close_to_tell": 67}, "mean_difference": -0.0198, "mean_absolute_difference_as_percent_of_the_mean_size": 5.9, "mean_absolute_difference_in_changes_between_members_as_percent_of_their_mean_size": 13.5}, "ωB97M-V against r²SCAN+rVV10": {"on_each_member's_sign": {"agree": 39, "disagree": 0}, "on_each_pair's_order": {"agree": 684, "disagree": 3, "too_close_to_tell": 54}, "mean_difference": -0.00128, "mean_absolute_difference_as_percent_of_the_mean_size": 3.6, "mean_absolute_difference_in_changes_between_members_as_percent_of_their_mean_size": 9.1}, "RPBE against r²SCAN+rVV10": {"on_each_member's_sign": {"agree": 40, "disagree": 0}, "on_each_pair's_order": {"agree": 546, "disagree": 160, "too_close_to_tell": 74}, "mean_difference": 0.0585, "mean_absolute_difference_as_percent_of_the_mean_size": 24.4, "mean_absolute_difference_in_changes_between_members_as_percent_of_their_mean_size": 59.8}, "CCSD(T) on a cluster against r²SCAN+rVV10": {"on_each_member's_sign": {"agree": 3, "disagree": 0}, "on_each_pair's_order": {"agree": 3, "disagree": 0}, "mean_difference": 0.167, "mean_absolute_difference_as_percent_of_the_mean_size": 8.4, "mean_absolute_difference_in_changes_between_members_as_percent_of_their_mean_size": 22.9}}}, {"quantity": "the largest rise on the whole way from the reactants to the products, any desorption included, in eV", "methods_and_checks": [{"for": ["CaF₂(111)", "CdF₂(111)", "GaF₃(01-12) at its fivefold site", "GaF₃(01-12) at its sixfold site", "GaN(0001), with three F for every four top Ga atoms", "HfF₄(100)", "HfF₄(100) with one added HfF₄ unit", "InF₃(01-12)", "LaF₃(0001)", "LiF(100)", "MgF₂(110)", "ScF₃(100) at its fivefold site", "SnF₄(001)", "YF₃(010)", "ZnF₂(110)", "ZnF₂(110) with one added ZnF₂ unit", "amorphous AlF₃", "amorphous AlOF", "amorphous Al₂O₃ with 7.2 F per nm²", "amorphous GaF₃", "amorphous HfF₄", "amorphous HfOF₂", "amorphous HfO₂ with 6.7 F per nm²", "amorphous ZrF₄", "fluorinated bixbyite In₂O₃(111), with 3.4 F per nm²", "fluorinated bixbyite Y₂O₃(111), with 3.1 F per nm²", "fluorinated monoclinic HfO₂(-111), with 18.3 F per nm²", "fluorinated monoclinic ZrO₂(-111), with 18.0 F per nm²", "fluorinated rutile SnO₂(110), with 9.3 F per nm²", "fluorinated wurtzite ZnO(10-10), with 11.9 F per nm²", "fluorinated α-Al₂O₃(0001), with 10.2 F per nm²", "fluorinated α-Al₂O₃(0001), with 15.3 F per nm²", "fluorinated β-Ga₂O₃(010), with 11.6 F per nm²", "α-AlF₃(01-12) at its fivefold site", "α-AlF₃(01-12) at its sixfold site", "α-AlF₃(01-12) with one added AlF₃ unit", "α-AlF₃(11-20)", "β-PbF₂(111)", "β-ZrF₄(-111)", "β-ZrF₄(100)", "β-ZrF₄(100) with one added ZrF₄ unit"], "about": "A model of a step in thermal atomic layer etching. Materials and reagents are varied systematically, so this pair needn't be a known or workable etch. A star marks what is bound to the surface. Each gas is the one written molecule, though some would condense or form dimers, as those of Al and Ga do strongly. Plane-wave PAW DFT on slabs in the DFT code, with no zero-point terms. A learned potential proposed the structures, r²SCAN+rVV10 converged them, and any other method is a single point on those. This sort missed our check against the temperatures at which chlorosilanes begin to exchange Cl for F on fluoride powders, which tests only an order. Over 14 cases, the path's highest point over the free reagent in r²SCAN+rVV10 put 16 of 22 like pairs (73%) in the measured order, where the mark was 75% and chance gives 50%. No other reagent or sort of surface was tested. Si(CH₃)₄, which doesn't react, lay above SiCl₄ on 5 of the 5 fluorides that have both values, where the mark was 5 of 6. No single step's measured barrier was found. RPBE has no dispersion term, so can put a state that dispersion binds, as it does a large adsorbed molecule, far too high. The methods' agreement is therefore also counted without it. A search with twice the effort and another seed led DFT to a highest saddle or a product over 0.1 eV lower in 8 of 28 repeated cases (by up to 1.19 eV), and to another sort of outcome in 3. On bare oxides alone, it found a lower one in 4 of 7. "}, {"for": ["amorphous SiO₂ with 4.1 F per nm²", "α-cristobalite SiO₂(101) with 4.9 F per nm²", "β-Si₃N₄(0001) with 6.0 F and 6.0 NH per nm²"], "about": "A model of a step in thermal atomic layer etching. Materials and reagents are varied systematically, so this pair needn't be a known or workable etch. A star marks what is bound to the surface. Each gas is the one written molecule, though some would condense or form dimers, as those of Al and Ga do strongly. Plane-wave PAW DFT on slabs in the DFT code, with no zero-point terms. A learned potential proposed the structures, r²SCAN+rVV10 converged them, and any other method is a single point on those. This sort missed our check against the temperatures at which chlorosilanes begin to exchange Cl for F on fluoride powders, which tests only an order. Over 14 cases, the path's highest point over the free reagent in r²SCAN+rVV10 put 16 of 22 like pairs (73%) in the measured order, where the mark was 75% and chance gives 50%. No other reagent or sort of surface was tested. Si(CH₃)₄, which doesn't react, lay above SiCl₄ on 5 of the 5 fluorides that have both values, where the mark was 5 of 6. No single step's measured barrier was found. RPBE has no dispersion term, so can put a state that dispersion binds, as it does a large adsorbed molecule, far too high. The methods' agreement is therefore also counted without it. A value “on a cluster” is a hybrid's on the slab, corrected to the named method on a cluster that is cut from it, and so isn't independent of that hybrid's. A search with twice the effort and another seed led DFT to a highest saddle or a product over 0.1 eV lower in 8 of 28 repeated cases (by up to 1.19 eV), and to another sort of outcome in 3. On bare oxides alone, it found a lower one in 4 of 7. "}], "members": [{"member": "CaF₂(111)", "note": "F* + SiHCl(CH₃)₂ → Cl* + SiHF(CH₃)₂. Si goes to a bridging F of the same Ca atom. Another pose relaxed to a reacted state, so there may be an easier way. Its own record lists a doubt.", "r²SCAN+rVV10": 0.56, "HSE06-D3(BJ)": 0.56, "rev-vdW-DF2": 0.63, "RPBE": 1.13, "ωB97M-V": 0.61}, {"member": "CdF₂(111)", "note": "F* + SiHCl(CH₃)₂ → Cl* + SiHF(CH₃)₂. Si goes to a bridging F of the same Cd atom. In r²SCAN+rVV10 it is the leaving molecule's desorption (with any later settling of the surface), after the exchange, from the most strongly bound state that a separate search found, into which no path was calculated. Along the path alone it's 0.47 eV.", "r²SCAN+rVV10": 0.59, "HSE06-D3(BJ)": 0.53, "rev-vdW-DF2": 0.4, "RPBE": 0.93, "ωB97M-V": 0.54}, {"member": "GaF₃(01-12) at its fivefold site", "note": "F* + SiHCl(CH₃)₂ → Cl* + SiHF(CH₃)₂. Si goes to a terminal F that isn't bonded to that Ga atom. Once the gas had left, the ligand moved to another atom. In r²SCAN+rVV10 it is the leaving molecule's desorption (with any later settling of the surface), after the exchange, from the most strongly bound state that a separate search found, into which no path was calculated. Along the path alone it's 0.80 eV.", "r²SCAN+rVV10": 1.45, "HSE06-D3(BJ)": 1.3, "rev-vdW-DF2": 1.18, "RPBE": 0.53, "ωB97M-V": 1.41}, {"member": "GaF₃(01-12) at its sixfold site", "note": "F* + SiHCl(CH₃)₂ → Cl* + SiHF(CH₃)₂. Si goes to a terminal F of the same Ga atom. DFT also followed a path whose top lies 0.61 eV lower. In r²SCAN+rVV10 it is the leaving molecule's desorption (with any later settling of the surface), after the exchange, from the most strongly bound state that a separate search found, into which no path was calculated. Along the path alone it's 1.35 eV. Its own record lists a doubt.", "r²SCAN+rVV10": 1.45, "HSE06-D3(BJ)": 1.31, "rev-vdW-DF2": 1.19, "RPBE": 0.78, "ωB97M-V": 1.42}, {"member": "GaN(0001), with three F for every four top Ga atoms", "note": "F* + SiHCl(CH₃)₂ → Cl* + SiHF(CH₃)₂. Si goes to a bridging F that isn't bonded to that Ga atom. Another pose relaxed to a reacted state, so there may be an easier way. The path starts after a move of one of the surface's F, whose barrier is unknown. In r²SCAN+rVV10 this path's own products lie 0.4 eV above the saddle. In r²SCAN+rVV10 it is the leaving molecule's desorption (with any later settling of the surface), after the exchange, from the most strongly bound state that a separate search found, into which no path was calculated. Along the path alone it's 1.30 eV. It runs up to products 0.1 eV above their lowest form. Its own record lists a doubt.", "r²SCAN+rVV10": 1.43, "HSE06-D3(BJ)": 1.57, "rev-vdW-DF2": 1.15, "RPBE": 0.9, "ωB97M-V": 1.45}, {"member": "HfF₄(100)", "note": "F* + SiHCl(CH₃)₂ → Cl* + SiHF(CH₃)₂. Si goes to a terminal F of the same Hf atom. In r²SCAN+rVV10 it is the leaving molecule's desorption (with any later settling of the surface), after the exchange, from the most strongly bound state that a separate search found, into which no path was calculated. Along the path alone it's 0.90 eV.", "r²SCAN+rVV10": 1.23, "HSE06-D3(BJ)": 1.15, "rev-vdW-DF2": 0.98, "RPBE": 1.0, "ωB97M-V": 1.27}, {"member": "HfF₄(100) with one added HfF₄ unit", "note": "F* + SiHCl(CH₃)₂ → Cl* + SiHF(CH₃)₂. Si goes to a terminal F of the same Hf atom. Its starting surface lies 0.1 eV above its lowest form. In r²SCAN+rVV10 it is the leaving molecule's desorption (with any later settling of the surface), after the exchange, from the most strongly bound state that was found, into which no path was calculated. Along the path alone it's 0.90 eV. Its own record lists a doubt.", "r²SCAN+rVV10": 1.27, "HSE06-D3(BJ)": 1.17, "rev-vdW-DF2": 0.97, "RPBE": 0.69, "ωB97M-V": 1.28}, {"member": "InF₃(01-12)", "note": "F* + SiHCl(CH₃)₂ → Cl* + SiHF(CH₃)₂. Si goes to a bridging F of the same In atom. In r²SCAN+rVV10 it is the leaving molecule's desorption (with any later settling of the surface), after the exchange, from the most strongly bound state that a separate search found, into which no path was calculated. Along the path alone it's 0.49 eV.", "r²SCAN+rVV10": 0.61, "HSE06-D3(BJ)": 0.52, "rev-vdW-DF2": 0.43, "RPBE": 0.57, "ωB97M-V": 0.57}, {"member": "LaF₃(0001)", "note": "F* + SiHCl(CH₃)₂ → Cl* + SiHF(CH₃)₂. Si goes to a bridging F of the same La atom. A rearrangement probably hides the desorption's cost, so it may be far too low. In r²SCAN+rVV10 it is the leaving molecule's desorption (with any later settling of the surface), after the exchange, from the most strongly bound state that a separate search found, into which no path was calculated. Along the path alone it's 0.57 eV. Its own record lists a doubt.", "r²SCAN+rVV10": 0.76, "HSE06-D3(BJ)": 0.82, "rev-vdW-DF2": 0.63, "RPBE": 1.16, "ωB97M-V": 0.79}, {"member": "LiF(100)", "note": "F* + SiHCl(CH₃)₂ → Cl* + SiHF(CH₃)₂. Si goes to a bridging F that isn't bonded to that Li atom. In r²SCAN+rVV10 this path's own products lie 1.0 eV above the saddle. Its path ends far above the lowest product."}, {"member": "MgF₂(110)", "note": "F* + SiHCl(CH₃)₂ → Cl* + SiHF(CH₃)₂. Si goes to a bridging F that isn't bonded to that Mg atom. In r²SCAN+rVV10 this path's own products lie 0.1 eV above the saddle. Once the gas had left, the ligand moved to another atom. In r²SCAN+rVV10 it is the leaving molecule's desorption (with any later settling of the surface), after the exchange, from the most strongly bound state that a separate search found, into which no path was calculated. Along the path alone it's 0.96 eV.", "r²SCAN+rVV10": 1.3, "HSE06-D3(BJ)": 1.28, "rev-vdW-DF2": 1.11, "RPBE": 0.91, "ωB97M-V": 1.26}, {"member": "ScF₃(100) at its fivefold site", "note": "F* + SiHCl(CH₃)₂ → Cl* + SiHF(CH₃)₂. Si goes to a terminal F that isn't bonded to that Sc atom. In r²SCAN+rVV10 this path's own products lie 0.3 eV above the saddle. In r²SCAN+rVV10 it is the leaving molecule's desorption (with any later settling of the surface), after the exchange, from the most strongly bound state that a separate search found, into which no path was calculated. Along the path alone it's 0.74 eV.", "r²SCAN+rVV10": 1.25, "HSE06-D3(BJ)": 1.28, "rev-vdW-DF2": 1.09, "RPBE": 0.65, "ωB97M-V": 1.28}, {"member": "SnF₄(001)", "note": "F* + SiHCl(CH₃)₂ → Cl* + SiHF(CH₃)₂. Si goes to a terminal F of the same Sn atom. The path starts after a move of one of the surface's F, whose barrier is unknown. Its own record lists a doubt.", "r²SCAN+rVV10": 0.71, "HSE06-D3(BJ)": 0.69, "rev-vdW-DF2": 0.77, "RPBE": 0.96, "ωB97M-V": 0.66}, {"member": "YF₃(010)", "note": "F* + SiHCl(CH₃)₂ → Cl* + SiHF(CH₃)₂. Si goes to a bridging F of the same Y atom.", "r²SCAN+rVV10": 0.78, "HSE06-D3(BJ)": 0.77, "rev-vdW-DF2": 0.77, "RPBE": 1.36, "ωB97M-V": 0.8}, {"member": "ZnF₂(110)", "note": "F* + SiHCl(CH₃)₂ → Cl* + SiHF(CH₃)₂. Si goes to a bridging F that isn't bonded to that Zn atom. In r²SCAN+rVV10 it is the leaving molecule's desorption (with any later settling of the surface), after the exchange, from the most strongly bound state that a separate search found, into which no path was calculated. Along the path alone it's 0.90 eV.", "r²SCAN+rVV10": 1.21, "HSE06-D3(BJ)": 1.06, "rev-vdW-DF2": 0.95, "RPBE": 0.84, "ωB97M-V": 1.1}, {"member": "ZnF₂(110) with one added ZnF₂ unit", "note": "F* + SiHCl(CH₃)₂ → Cl* + SiHF(CH₃)₂. Si goes to a bridging F of the same Zn atom. In r²SCAN+rVV10 this path's own products lie 0.4 eV above the saddle. Its path ends far above the lowest product."}, {"member": "amorphous AlF₃", "note": "F* + SiHCl(CH₃)₂ → Cl* + SiHF(CH₃)₂. Si goes to a terminal F of the same Al atom. No path was converged up to one of its minima, so a higher saddle may lie there. In r²SCAN+rVV10 it is the leaving molecule's desorption (with any later settling of the surface), after the exchange, from the most strongly bound state that a separate search found, into which no path was calculated. Along the path alone it's 1.35 eV. Its own record lists a doubt.", "r²SCAN+rVV10": 1.51, "HSE06-D3(BJ)": 1.46, "rev-vdW-DF2": 1.31, "RPBE": 1.14, "ωB97M-V": 1.48}, {"member": "amorphous AlOF", "note": "F* + SiHCl(CH₃)₂ → Cl* + SiHF(CH₃)₂. Si goes to a bridging F of the same Al atom. Its starting surface lies 0.2 eV above its lowest form. In r²SCAN+rVV10 it is the leaving molecule's desorption (with any later settling of the surface), after the exchange, from the most strongly bound state that a separate search found, into which no path was calculated. Along the path alone it's 1.19 eV. Its own record lists a doubt.", "r²SCAN+rVV10": 1.39, "HSE06-D3(BJ)": 1.33, "rev-vdW-DF2": 1.31, "RPBE": 1.58, "ωB97M-V": 1.4}, {"member": "amorphous Al₂O₃ with 7.2 F per nm²", "note": "F* + SiHCl(CH₃)₂ → Cl* + SiHF(CH₃)₂. Si goes to a terminal F of the same Al atom. It's on the prepared surface, which can rebuild to a lower form. In r²SCAN+rVV10 it is the leaving molecule's desorption (with any later settling of the surface), after the exchange, from the most strongly bound state that a separate search found, into which no path was calculated. Along the path alone it's 0.93 eV. Its own record lists a doubt.", "r²SCAN+rVV10": 1.11, "HSE06-D3(BJ)": 1.16, "rev-vdW-DF2": 1.01, "RPBE": 0.85, "ωB97M-V": 1.13}, {"member": "amorphous GaF₃", "note": "F* + SiHCl(CH₃)₂ → Cl* + SiHF(CH₃)₂. Si goes to a terminal F of the same Ga atom. In r²SCAN+rVV10 it is the leaving molecule's desorption (with any later settling of the surface), after the exchange, from the most strongly bound state that a separate search found, into which no path was calculated. Along the path alone it's 0.56 eV. Its own record lists a doubt.", "r²SCAN+rVV10": 0.67, "HSE06-D3(BJ)": 0.61, "rev-vdW-DF2": 0.48, "RPBE": 0.5, "ωB97M-V": 0.64}, {"member": "amorphous HfF₄", "note": "F* + SiHCl(CH₃)₂ → Cl* + SiHF(CH₃)₂. Si goes to a terminal F of the same Hf atom. Its own record lists a doubt.", "r²SCAN+rVV10": 0.86, "HSE06-D3(BJ)": 0.79, "rev-vdW-DF2": 0.64, "RPBE": 0.75, "ωB97M-V": 0.9}, {"member": "amorphous HfOF₂", "note": "F* + SiHCl(CH₃)₂ → Cl* + SiHF(CH₃)₂. Si goes to a terminal F of the same Hf atom. No path was converged up to one of its minima, so a higher saddle may lie there. Its starting surface lies 0.2 eV above its lowest form. In r²SCAN+rVV10 it is the leaving molecule's desorption (with any later settling of the surface), after the exchange, from the most strongly bound state that a separate search found, into which no path was calculated. Along the path alone it's 1.03 eV. Its own record lists a doubt.", "r²SCAN+rVV10": 1.28, "HSE06-D3(BJ)": 1.25, "rev-vdW-DF2": 1.03, "RPBE": 0.89, "ωB97M-V": 1.3}, {"member": "amorphous HfO₂ with 6.7 F per nm²", "note": "F* + SiHCl(CH₃)₂ → Cl* + SiHF(CH₃)₂. Si goes to a terminal F of the same Hf atom. No path was converged up to one of its minima, so a higher saddle may lie there. The whole face can rebuild to a lower form. Its starting surface lies 0.2 eV above its lowest form. In r²SCAN+rVV10 it is the leaving molecule's desorption (with any later settling of the surface), after the exchange, from the most strongly bound state that a separate search found, into which no path was calculated. Along the path alone it's 1.04 eV. Its own record lists a doubt.", "r²SCAN+rVV10": 1.17, "HSE06-D3(BJ)": 1.22, "rev-vdW-DF2": 1.02, "RPBE": 0.87, "ωB97M-V": 1.15}, {"member": "amorphous SiO₂ with 4.1 F per nm²", "note": "F* + SiHCl(CH₃)₂ → Cl* + SiHF(CH₃)₂. Si goes to a terminal F of the same Si atom. It's on the prepared surface, which can rebuild to a lower form. Its own record lists a doubt.", "r²SCAN+rVV10": 1.8, "CCSD(T) on a cluster": 2.02, "HSE06-D3(BJ)": 1.88, "rev-vdW-DF2": 1.72, "RPBE": 2.2, "ωB97M-V": 1.82}, {"member": "amorphous ZrF₄", "note": "F* + SiHCl(CH₃)₂ → Cl* + SiHF(CH₃)₂. Si goes to a terminal F of the same Zr atom. Its own record lists a doubt.", "r²SCAN+rVV10": 0.75, "HSE06-D3(BJ)": 0.82, "rev-vdW-DF2": 0.71, "RPBE": 0.93, "ωB97M-V": 0.78}, {"member": "fluorinated bixbyite In₂O₃(111), with 3.4 F per nm²", "note": "F* + SiHCl(CH₃)₂ → Cl* + SiHF(CH₃)₂. Si goes to a bridging F of the same In atom. No path was converged up to one of its minima, so a higher saddle may lie there. Its own record lists a doubt. It counts from the gas bound at another site. ", "r²SCAN+rVV10": 1.23, "HSE06-D3(BJ)": 1.23, "rev-vdW-DF2": 1.2, "RPBE": 1.42, "ωB97M-V": 1.19}, {"member": "fluorinated bixbyite Y₂O₃(111), with 3.1 F per nm²", "note": "F* + SiHCl(CH₃)₂ → Cl* + SiHF(CH₃)₂. Si goes to a bridging F of the same Y atom. Its own record lists a doubt. It counts from the gas bound at another site. ", "r²SCAN+rVV10": 1.21, "HSE06-D3(BJ)": 1.29, "rev-vdW-DF2": 1.25, "RPBE": 1.44, "ωB97M-V": 1.27}, {"member": "fluorinated monoclinic HfO₂(-111), with 18.3 F per nm²", "note": "F* + SiHCl(CH₃)₂ → Cl* + SiHF(CH₃)₂. Si goes to a terminal F of the same Hf atom. In r²SCAN+rVV10 this path's own products lie 0.5 eV above the saddle. It's on the prepared surface, which can rebuild to a lower form. Its path ends far above the lowest product."}, {"member": "fluorinated monoclinic ZrO₂(-111), with 18.0 F per nm²", "note": "F* + SiHCl(CH₃)₂ → Cl* + SiHF(CH₃)₂. Si goes to a terminal F of the same Zr atom. In r²SCAN+rVV10 this path's own products lie 0.4 eV above the saddle. It's on the prepared surface, which can rebuild to a lower form. Its path ends far above the lowest product."}, {"member": "fluorinated rutile SnO₂(110), with 9.3 F per nm²", "note": "F* + SiHCl(CH₃)₂ → Cl* + SiHF(CH₃)₂. Si goes to a terminal F of the same Sn atom. Its own record lists a doubt.", "r²SCAN+rVV10": 1.09, "HSE06-D3(BJ)": 1.17, "rev-vdW-DF2": 1.08, "RPBE": 1.73}, {"member": "fluorinated wurtzite ZnO(10-10), with 11.9 F per nm²", "note": "F* + SiHCl(CH₃)₂ → Cl* + SiHF(CH₃)₂. Si goes to a bridging F of the same Zn atom. In r²SCAN+rVV10 another proposed path, which wasn't followed, has a saddle 0.2 eV lower. It's on the prepared surface, which can rebuild to a lower form. In r²SCAN+rVV10 it is the leaving molecule's desorption (with any later settling of the surface), after the exchange, from the most strongly bound state that a separate search found, into which no path was calculated. Along the path alone it's 0.52 eV. Its own record lists a doubt. ", "r²SCAN+rVV10": 0.73, "HSE06-D3(BJ)": 0.67, "rev-vdW-DF2": 0.52, "RPBE": 1.09, "ωB97M-V": 0.71}, {"member": "fluorinated α-Al₂O₃(0001), with 10.2 F per nm²", "note": "F* + SiHCl(CH₃)₂ → Cl* + SiHF(CH₃)₂. Si goes to a terminal F of the same Al atom. It's on the prepared surface, which can rebuild to a lower form. In r²SCAN+rVV10 it is the leaving molecule's desorption (with any later settling of the surface), after the exchange, from the most strongly bound state that a separate search found, into which no path was calculated. Along the path alone it's 0.65 eV. Its own record lists a doubt.", "r²SCAN+rVV10": 1.12, "HSE06-D3(BJ)": 1.07, "rev-vdW-DF2": 0.93, "RPBE": 0.64, "ωB97M-V": 1.13}, {"member": "fluorinated α-Al₂O₃(0001), with 15.3 F per nm²", "note": "F* + SiHCl(CH₃)₂ → Cl* + SiHF(CH₃)₂. Si goes to a bridging F of the same Al atom. The path also pulls the metal atom from its site. Its path ends far above the lowest product."}, {"member": "fluorinated β-Ga₂O₃(010), with 11.6 F per nm²", "note": "F* + SiHCl(CH₃)₂ → Cl* + SiHF(CH₃)₂. Si goes to a terminal F that isn't bonded to that Ga atom. Once the gas had left, the ligand moved to another atom. A rearrangement probably hides the desorption's cost, so it may be far too low. It's on the prepared surface, which can rebuild to a lower form. In r²SCAN+rVV10 it is the leaving molecule's desorption (with any later settling of the surface), after the exchange, from the most strongly bound state that a separate search found, into which no path was calculated. Along the path alone it's 0.54 eV. Its own record lists a doubt.", "r²SCAN+rVV10": 1.21, "HSE06-D3(BJ)": 1.09, "rev-vdW-DF2": 0.92, "RPBE": 1.08, "ωB97M-V": 1.18}, {"member": "α-AlF₃(01-12) at its fivefold site", "note": "F* + SiHCl(CH₃)₂ → Cl* + SiHF(CH₃)₂. Si goes to a terminal F that isn't bonded to that Al atom. In r²SCAN+rVV10 this path's own products lie 0.5 eV above the saddle. Once the gas had left, the ligand moved to another atom. In r²SCAN+rVV10 it is the leaving molecule's desorption (with any later settling of the surface), after the exchange, from the most strongly bound state that a separate search found, into which no path was calculated. Along the path alone it's 1.07 eV.", "r²SCAN+rVV10": 1.69, "HSE06-D3(BJ)": 1.59, "rev-vdW-DF2": 1.47, "RPBE": 0.77, "ωB97M-V": 1.67}, {"member": "α-AlF₃(01-12) at its sixfold site", "note": "F* + SiHCl(CH₃)₂ → Cl* + SiHF(CH₃)₂. Si goes to a terminal F of the same Al atom. DFT also followed a path whose top lies 0.59 eV lower. Its path's highest saddle is another motion's. In r²SCAN+rVV10 it is the leaving molecule's desorption (with any later settling of the surface), after the exchange, from the most strongly bound state that a separate search found, into which no path was calculated. Along the path alone it's 1.56 eV. Its own record lists a doubt.", "r²SCAN+rVV10": 1.67, "HSE06-D3(BJ)": 1.57, "rev-vdW-DF2": 1.44, "RPBE": 0.87, "ωB97M-V": 1.65}, {"member": "α-AlF₃(01-12) with one added AlF₃ unit", "note": "F* + SiHCl(CH₃)₂ → Cl* + SiHF(CH₃)₂. Si goes to a bridging F of the same Al atom. In r²SCAN+rVV10 it is the leaving molecule's desorption (with any later settling of the surface), after the exchange, from the most strongly bound state that a separate search found, into which no path was calculated. Along the path alone it's 1.34 eV.", "r²SCAN+rVV10": 1.62, "HSE06-D3(BJ)": 1.52, "rev-vdW-DF2": 1.4, "RPBE": 1.35, "ωB97M-V": 1.6}, {"member": "α-AlF₃(11-20)", "note": "F* + SiHCl(CH₃)₂ → Cl* + SiHF(CH₃)₂. Si goes to a terminal F of the same Al atom. In r²SCAN+rVV10 this path's own products lie 0.4 eV above the saddle. In r²SCAN+rVV10 it is the leaving molecule's desorption (with any later settling of the surface), after the exchange, from the most strongly bound state that a separate search found, into which no path was calculated. Along the path alone it's 1.02 eV.", "r²SCAN+rVV10": 1.45, "HSE06-D3(BJ)": 1.36, "rev-vdW-DF2": 1.24, "RPBE": 0.65, "ωB97M-V": 1.42}, {"member": "α-cristobalite SiO₂(101) with 4.9 F per nm²", "note": "F* + SiHCl(CH₃)₂ → Cl* + SiHF(CH₃)₂. Si goes to a terminal F of the same Si atom.", "r²SCAN+rVV10": 1.9, "CCSD(T) on a cluster": 2.07, "HSE06-D3(BJ)": 1.92, "rev-vdW-DF2": 1.78, "RPBE": 2.14, "ωB97M-V": 1.88}, {"member": "β-PbF₂(111)", "note": "F* + SiHCl(CH₃)₂ → Cl* + SiHF(CH₃)₂. Si goes to a bridging F of the same Pb atom. With a first anionic ligand this site rebuilds locally, which in three cases gained only 0.1 to 0.2 eV in r²SCAN+rVV10. The other methods probably differ mostly over that, and not over the exchange. The vacancy rebuilds likewise. It's on the prepared surface, which can rebuild to a lower form. In r²SCAN+rVV10 it is the leaving molecule's desorption (with any later settling of the surface), after the exchange, from the most strongly bound state that a separate search found, into which no path was calculated. Along the path alone it's 0.43 eV. Its own record lists a doubt.", "r²SCAN+rVV10": 0.59, "HSE06-D3(BJ)": 0.7, "rev-vdW-DF2": 0.6, "RPBE": 0.84, "ωB97M-V": 0.62}, {"member": "β-Si₃N₄(0001) with 6.0 F and 6.0 NH per nm²", "note": "F* + SiHCl(CH₃)₂ → Cl* + SiHF(CH₃)₂. Si goes to a terminal F of the same Si atom. Its own record lists a doubt.", "r²SCAN+rVV10": 2.28, "CCSD(T) on a cluster": 2.39, "HSE06-D3(BJ)": 2.33, "rev-vdW-DF2": 2.19, "RPBE": 2.93, "ωB97M-V": 2.25}, {"member": "β-ZrF₄(-111)", "note": "F* + SiHCl(CH₃)₂ → Cl* + SiHF(CH₃)₂. Si goes to a terminal F of the same Zr atom. Its own record lists a doubt. It counts from the gas bound at another site.", "r²SCAN+rVV10": 0.95, "HSE06-D3(BJ)": 1.02, "rev-vdW-DF2": 0.94, "RPBE": 1.13, "ωB97M-V": 1.0}, {"member": "β-ZrF₄(100)", "note": "F* + SiHCl(CH₃)₂ → Cl* + SiHF(CH₃)₂. Si goes to a terminal F of the same Zr atom. In r²SCAN+rVV10 it is the leaving molecule's desorption (with any later settling of the surface), after the exchange, from the most strongly bound state that a separate search found, into which no path was calculated. Along the path alone it's 0.87 eV.", "r²SCAN+rVV10": 1.13, "HSE06-D3(BJ)": 1.07, "rev-vdW-DF2": 0.91, "RPBE": 1.1, "ωB97M-V": 1.17}, {"member": "β-ZrF₄(100) with one added ZrF₄ unit", "note": "F* + SiHCl(CH₃)₂ → Cl* + SiHF(CH₃)₂. Si goes to a terminal F of the same Zr atom. Its starting surface lies 0.1 eV above its lowest form. In r²SCAN+rVV10 it is the leaving molecule's desorption (with any later settling of the surface), after the exchange, from the most strongly bound state that was found, into which no path was calculated. Along the path alone it's 0.86 eV. Its own record lists a doubt.", "r²SCAN+rVV10": 1.18, "HSE06-D3(BJ)": 1.11, "rev-vdW-DF2": 0.92, "RPBE": 0.74, "ωB97M-V": 1.2}], "agreement": {"margin": 0.03, "all methods but RPBE and CCSD(T) on a cluster": {"on_each_member's_sign": {"agree": 39, "disagree": 0}, "on_each_pair's_order": {"agree": 609, "disagree": 54, "too_close_to_tell": 78}}, "all methods": {"on_each_member's_sign": {"agree": 39, "disagree": 0}, "on_each_pair's_order": {"agree": 345, "disagree": 316, "too_close_to_tell": 80}}, "HSE06-D3(BJ) against r²SCAN+rVV10": {"on_each_member's_sign": {"agree": 39, "disagree": 0}, "on_each_pair's_order": {"agree": 648, "disagree": 18, "too_close_to_tell": 75}, "mean_difference": -0.0244, "mean_absolute_difference_as_percent_of_the_mean_size": 5.9, "mean_absolute_difference_in_changes_between_members_as_percent_of_their_mean_size": 19.7}, "rev-vdW-DF2 against r²SCAN+rVV10": {"on_each_member's_sign": {"agree": 39, "disagree": 0}, "on_each_pair's_order": {"agree": 627, "disagree": 41, "too_close_to_tell": 73}, "mean_difference": -0.152, "mean_absolute_difference_as_percent_of_the_mean_size": 13.6, "mean_absolute_difference_in_changes_between_members_as_percent_of_their_mean_size": 26.7}, "ωB97M-V against r²SCAN+rVV10": {"on_each_member's_sign": {"agree": 38, "disagree": 0}, "on_each_pair's_order": {"agree": 633, "disagree": 3, "too_close_to_tell": 67}, "mean_difference": -0.00316, "mean_absolute_difference_as_percent_of_the_mean_size": 2.7, "mean_absolute_difference_in_changes_between_members_as_percent_of_their_mean_size": 9.1}, "RPBE against r²SCAN+rVV10": {"on_each_member's_sign": {"agree": 39, "disagree": 0}, "on_each_pair's_order": {"agree": 367, "disagree": 286, "too_close_to_tell": 88}, "mean_difference": -0.106, "mean_absolute_difference_as_percent_of_the_mean_size": 33.4, "mean_absolute_difference_in_changes_between_members_as_percent_of_their_mean_size": 116.0}, "CCSD(T) on a cluster against r²SCAN+rVV10": {"on_each_member's_sign": {"agree": 3, "disagree": 0}, "on_each_pair's_order": {"agree": 3, "disagree": 0}, "mean_difference": 0.167, "mean_absolute_difference_as_percent_of_the_mean_size": 8.4, "mean_absolute_difference_in_changes_between_members_as_percent_of_their_mean_size": 22.9}}}, {"quantity": "the saddle's energy from the gas, in eV", "methods_and_checks": [{"for": ["CaF₂(111)", "CdF₂(111)", "GaF₃(01-12) at its fivefold site", "GaF₃(01-12) at its sixfold site", "GaN(0001), with three F for every four top Ga atoms", "HfF₄(100)", "HfF₄(100) with one added HfF₄ unit", "InF₃(01-12)", "LaF₃(0001)", "LiF(100)", "MgF₂(110)", "ScF₃(100) at its fivefold site", "SnF₄(001)", "YF₃(010)", "ZnF₂(110)", "ZnF₂(110) with one added ZnF₂ unit", "amorphous AlF₃", "amorphous AlOF", "amorphous Al₂O₃ with 7.2 F per nm²", "amorphous GaF₃", "amorphous HfF₄", "amorphous HfOF₂", "amorphous HfO₂ with 6.7 F per nm²", "amorphous ZrF₄", "fluorinated bixbyite In₂O₃(111), with 3.4 F per nm²", "fluorinated bixbyite Y₂O₃(111), with 3.1 F per nm²", "fluorinated monoclinic HfO₂(-111), with 18.3 F per nm²", "fluorinated monoclinic ZrO₂(-111), with 18.0 F per nm²", "fluorinated rutile SnO₂(110), with 9.3 F per nm²", "fluorinated wurtzite ZnO(10-10), with 11.9 F per nm²", "fluorinated α-Al₂O₃(0001), with 10.2 F per nm²", "fluorinated α-Al₂O₃(0001), with 15.3 F per nm²", "fluorinated β-Ga₂O₃(010), with 11.6 F per nm²", "α-AlF₃(01-12) at its fivefold site", "α-AlF₃(01-12) at its sixfold site", "α-AlF₃(01-12) with one added AlF₃ unit", "α-AlF₃(11-20)", "β-PbF₂(111)", "β-ZrF₄(-111)", "β-ZrF₄(100)", "β-ZrF₄(100) with one added ZrF₄ unit"], "about": "A model of a step in thermal atomic layer etching. Materials and reagents are varied systematically, so this pair needn't be a known or workable etch. A star marks what is bound to the surface. Each gas is the one written molecule, though some would condense or form dimers, as those of Al and Ga do strongly. Plane-wave PAW DFT on slabs in the DFT code, with no zero-point terms. A learned potential proposed the structures, r²SCAN+rVV10 converged them, and any other method is a single point on those. This sort missed our check against the temperatures at which chlorosilanes begin to exchange Cl for F on fluoride powders, which tests only an order. Over 14 cases, the path's highest point over the free reagent in r²SCAN+rVV10 put 16 of 22 like pairs (73%) in the measured order, where the mark was 75% and chance gives 50%. No other reagent or sort of surface was tested. Si(CH₃)₄, which doesn't react, lay above SiCl₄ on 5 of the 5 fluorides that have both values, where the mark was 5 of 6. No single step's measured barrier was found. RPBE has no dispersion term, so can put a state that dispersion binds, as it does a large adsorbed molecule, far too high. The methods' agreement is therefore also counted without it. A search with twice the effort and another seed led DFT to a highest saddle or a product over 0.1 eV lower in 8 of 28 repeated cases (by up to 1.19 eV), and to another sort of outcome in 3. On bare oxides alone, it found a lower one in 4 of 7. "}, {"for": ["amorphous SiO₂ with 4.1 F per nm²", "α-cristobalite SiO₂(101) with 4.9 F per nm²", "β-Si₃N₄(0001) with 6.0 F and 6.0 NH per nm²"], "about": "A model of a step in thermal atomic layer etching. Materials and reagents are varied systematically, so this pair needn't be a known or workable etch. A star marks what is bound to the surface. Each gas is the one written molecule, though some would condense or form dimers, as those of Al and Ga do strongly. Plane-wave PAW DFT on slabs in the DFT code, with no zero-point terms. A learned potential proposed the structures, r²SCAN+rVV10 converged them, and any other method is a single point on those. This sort missed our check against the temperatures at which chlorosilanes begin to exchange Cl for F on fluoride powders, which tests only an order. Over 14 cases, the path's highest point over the free reagent in r²SCAN+rVV10 put 16 of 22 like pairs (73%) in the measured order, where the mark was 75% and chance gives 50%. No other reagent or sort of surface was tested. Si(CH₃)₄, which doesn't react, lay above SiCl₄ on 5 of the 5 fluorides that have both values, where the mark was 5 of 6. No single step's measured barrier was found. RPBE has no dispersion term, so can put a state that dispersion binds, as it does a large adsorbed molecule, far too high. The methods' agreement is therefore also counted without it. A value “on a cluster” is a hybrid's on the slab, corrected to the named method on a cluster that is cut from it, and so isn't independent of that hybrid's. A search with twice the effort and another seed led DFT to a highest saddle or a product over 0.1 eV lower in 8 of 28 repeated cases (by up to 1.19 eV), and to another sort of outcome in 3. On bare oxides alone, it found a lower one in 4 of 7. "}], "members": [{"member": "CaF₂(111)", "note": "F* + SiHCl(CH₃)₂ → Cl* + SiHF(CH₃)₂. Si goes to a bridging F of the same Ca atom. Another pose relaxed to a reacted state, so there may be an easier way. Its own record lists a doubt.", "r²SCAN+rVV10": 0.14, "HSE06-D3(BJ)": 0.03, "rev-vdW-DF2": 0.3, "RPBE": 1.13, "ωB97M-V": 0.2}, {"member": "CdF₂(111)", "note": "F* + SiHCl(CH₃)₂ → Cl* + SiHF(CH₃)₂. Si goes to a bridging F of the same Cd atom.", "r²SCAN+rVV10": -0.35, "HSE06-D3(BJ)": -0.33, "rev-vdW-DF2": -0.14, "RPBE": 0.93, "ωB97M-V": -0.24}, {"member": "GaF₃(01-12) at its fivefold site", "note": "F* + SiHCl(CH₃)₂ → Cl* + SiHF(CH₃)₂. Si goes to a terminal F that isn't bonded to that Ga atom. Once the gas had left, the ligand moved to another atom.", "r²SCAN+rVV10": -0.68, "HSE06-D3(BJ)": -0.55, "rev-vdW-DF2": -0.49, "RPBE": 0.5, "ωB97M-V": -0.66}, {"member": "GaF₃(01-12) at its sixfold site", "note": "F* + SiHCl(CH₃)₂ → Cl* + SiHF(CH₃)₂. Si goes to a terminal F of the same Ga atom. DFT also followed a path whose top lies 0.61 eV lower. Its own record lists a doubt.", "r²SCAN+rVV10": -0.26, "HSE06-D3(BJ)": -0.14, "rev-vdW-DF2": -0.16, "RPBE": 0.66, "ωB97M-V": -0.27}, {"member": "GaN(0001), with three F for every four top Ga atoms", "note": "F* + SiHCl(CH₃)₂ → Cl* + SiHF(CH₃)₂. Si goes to a bridging F that isn't bonded to that Ga atom. Another pose relaxed to a reacted state, so there may be an easier way. The path starts after a move of one of the surface's F, whose barrier is unknown. In r²SCAN+rVV10 this path's own products lie 0.4 eV above the saddle. Its own record lists a doubt.", "r²SCAN+rVV10": -1.05, "HSE06-D3(BJ)": -1.04, "rev-vdW-DF2": -0.7, "RPBE": 0.7, "ωB97M-V": -0.99}, {"member": "HfF₄(100)", "note": "F* + SiHCl(CH₃)₂ → Cl* + SiHF(CH₃)₂. Si goes to a terminal F of the same Hf atom.", "r²SCAN+rVV10": -0.17, "HSE06-D3(BJ)": -0.12, "rev-vdW-DF2": 0.0, "RPBE": 1.0, "ωB97M-V": -0.2}, {"member": "HfF₄(100) with one added HfF₄ unit", "note": "F* + SiHCl(CH₃)₂ → Cl* + SiHF(CH₃)₂. Si goes to a terminal F of the same Hf atom. Its starting surface lies 0.1 eV above its lowest form. Its own record lists a doubt.", "r²SCAN+rVV10": -0.2, "HSE06-D3(BJ)": -0.15, "rev-vdW-DF2": -0.05, "RPBE": 0.69, "ωB97M-V": -0.21}, {"member": "InF₃(01-12)", "note": "F* + SiHCl(CH₃)₂ → Cl* + SiHF(CH₃)₂. Si goes to a bridging F of the same In atom.", "r²SCAN+rVV10": -0.28, "HSE06-D3(BJ)": -0.28, "rev-vdW-DF2": -0.21, "RPBE": 0.57, "ωB97M-V": -0.25}, {"member": "LaF₃(0001)", "note": "F* + SiHCl(CH₃)₂ → Cl* + SiHF(CH₃)₂. Si goes to a bridging F of the same La atom. Its own record lists a doubt.", "r²SCAN+rVV10": -0.05, "HSE06-D3(BJ)": -0.1, "rev-vdW-DF2": 0.13, "RPBE": 1.16, "ωB97M-V": -0.08}, {"member": "LiF(100)", "note": "F* + SiHCl(CH₃)₂ → Cl* + SiHF(CH₃)₂. Si goes to a bridging F that isn't bonded to that Li atom. In r²SCAN+rVV10 this path's own products lie 1.0 eV above the saddle. Its path ends far above the lowest product."}, {"member": "MgF₂(110)", "note": "F* + SiHCl(CH₃)₂ → Cl* + SiHF(CH₃)₂. Si goes to a bridging F that isn't bonded to that Mg atom. In r²SCAN+rVV10 this path's own products lie 0.1 eV above the saddle. Once the gas had left, the ligand moved to another atom.", "r²SCAN+rVV10": -0.16, "HSE06-D3(BJ)": -0.18, "rev-vdW-DF2": -0.04, "RPBE": 0.79, "ωB97M-V": -0.16}, {"member": "ScF₃(100) at its fivefold site", "note": "F* + SiHCl(CH₃)₂ → Cl* + SiHF(CH₃)₂. Si goes to a terminal F that isn't bonded to that Sc atom. In r²SCAN+rVV10 this path's own products lie 0.3 eV above the saddle.", "r²SCAN+rVV10": -0.66, "HSE06-D3(BJ)": -0.61, "rev-vdW-DF2": -0.4, "RPBE": 0.65, "ωB97M-V": -0.71}, {"member": "SnF₄(001)", "note": "F* + SiHCl(CH₃)₂ → Cl* + SiHF(CH₃)₂. Si goes to a terminal F of the same Sn atom. The path starts after a move of one of the surface's F, whose barrier is unknown. Its own record lists a doubt.", "r²SCAN+rVV10": 0.27, "HSE06-D3(BJ)": 0.41, "rev-vdW-DF2": 0.15, "RPBE": 0.93, "ωB97M-V": 0.24}, {"member": "YF₃(010)", "note": "F* + SiHCl(CH₃)₂ → Cl* + SiHF(CH₃)₂. Si goes to a bridging F of the same Y atom.", "r²SCAN+rVV10": 0.13, "HSE06-D3(BJ)": 0.12, "rev-vdW-DF2": 0.29, "RPBE": 1.36, "ωB97M-V": 0.14}, {"member": "ZnF₂(110)", "note": "F* + SiHCl(CH₃)₂ → Cl* + SiHF(CH₃)₂. Si goes to a bridging F that isn't bonded to that Zn atom.", "r²SCAN+rVV10": -0.26, "HSE06-D3(BJ)": -0.19, "rev-vdW-DF2": -0.09, "RPBE": 0.81, "ωB97M-V": -0.21}, {"member": "ZnF₂(110) with one added ZnF₂ unit", "note": "F* + SiHCl(CH₃)₂ → Cl* + SiHF(CH₃)₂. Si goes to a bridging F of the same Zn atom. In r²SCAN+rVV10 this path's own products lie 0.4 eV above the saddle. Its own record lists a doubt.", "r²SCAN+rVV10": -0.76, "HSE06-D3(BJ)": -0.71, "rev-vdW-DF2": -0.6, "RPBE": 0.34, "ωB97M-V": -0.71}, {"member": "amorphous AlF₃", "note": "F* + SiHCl(CH₃)₂ → Cl* + SiHF(CH₃)₂. Si goes to a terminal F of the same Al atom. No path was converged up to one of its minima, so a higher saddle may lie there. Its own record lists a doubt.", "r²SCAN+rVV10": 0.19, "HSE06-D3(BJ)": 0.27, "rev-vdW-DF2": 0.27, "RPBE": 0.94, "ωB97M-V": 0.2}, {"member": "amorphous AlOF", "note": "F* + SiHCl(CH₃)₂ → Cl* + SiHF(CH₃)₂. Si goes to a bridging F of the same Al atom. Its starting surface lies 0.2 eV above its lowest form. Its own record lists a doubt.", "r²SCAN+rVV10": 0.38, "HSE06-D3(BJ)": 0.37, "rev-vdW-DF2": 0.46, "RPBE": 1.55, "ωB97M-V": 0.3}, {"member": "amorphous Al₂O₃ with 7.2 F per nm²", "note": "F* + SiHCl(CH₃)₂ → Cl* + SiHF(CH₃)₂. Si goes to a terminal F of the same Al atom. It's on the prepared surface, which can rebuild to a lower form. Its own record lists a doubt.", "r²SCAN+rVV10": 0.05, "HSE06-D3(BJ)": 0.03, "rev-vdW-DF2": 0.14, "RPBE": 0.79, "ωB97M-V": 0.07}, {"member": "amorphous GaF₃", "note": "F* + SiHCl(CH₃)₂ → Cl* + SiHF(CH₃)₂. Si goes to a terminal F of the same Ga atom. Its own record lists a doubt.", "r²SCAN+rVV10": -0.38, "HSE06-D3(BJ)": -0.29, "rev-vdW-DF2": -0.28, "RPBE": 0.5, "ωB97M-V": -0.35}, {"member": "amorphous HfF₄", "note": "F* + SiHCl(CH₃)₂ → Cl* + SiHF(CH₃)₂. Si goes to a terminal F of the same Hf atom. Its own record lists a doubt.", "r²SCAN+rVV10": -0.26, "HSE06-D3(BJ)": -0.24, "rev-vdW-DF2": -0.12, "RPBE": 0.75, "ωB97M-V": -0.24}, {"member": "amorphous HfOF₂", "note": "F* + SiHCl(CH₃)₂ → Cl* + SiHF(CH₃)₂. Si goes to a terminal F of the same Hf atom. No path was converged up to one of its minima, so a higher saddle may lie there. Its starting surface lies 0.2 eV above its lowest form. Its own record lists a doubt.", "r²SCAN+rVV10": 0.04, "HSE06-D3(BJ)": 0.07, "rev-vdW-DF2": 0.16, "RPBE": 0.89, "ωB97M-V": 0.02}, {"member": "amorphous HfO₂ with 6.7 F per nm²", "note": "F* + SiHCl(CH₃)₂ → Cl* + SiHF(CH₃)₂. Si goes to a terminal F of the same Hf atom. No path was converged up to one of its minima, so a higher saddle may lie there. The whole face can rebuild to a lower form. Its starting surface lies 0.2 eV above its lowest form. Its own record lists a doubt.", "r²SCAN+rVV10": 0.02, "HSE06-D3(BJ)": 0.04, "rev-vdW-DF2": 0.17, "RPBE": 0.87, "ωB97M-V": -0.01}, {"member": "amorphous SiO₂ with 4.1 F per nm²", "note": "F* + SiHCl(CH₃)₂ → Cl* + SiHF(CH₃)₂. Si goes to a terminal F of the same Si atom. It's on the prepared surface, which can rebuild to a lower form. Its own record lists a doubt.", "r²SCAN+rVV10": 1.33, "CCSD(T) on a cluster": 1.52, "HSE06-D3(BJ)": 1.32, "rev-vdW-DF2": 1.32, "RPBE": 2.2, "ωB97M-V": 1.31}, {"member": "amorphous ZrF₄", "note": "F* + SiHCl(CH₃)₂ → Cl* + SiHF(CH₃)₂. Si goes to a terminal F of the same Zr atom. Its own record lists a doubt.", "r²SCAN+rVV10": 0.01, "HSE06-D3(BJ)": 0.06, "rev-vdW-DF2": 0.15, "RPBE": 0.93, "ωB97M-V": 0.03}, {"member": "fluorinated bixbyite In₂O₃(111), with 3.4 F per nm²", "note": "F* + SiHCl(CH₃)₂ → Cl* + SiHF(CH₃)₂. Si goes to a bridging F of the same In atom. No path was converged up to one of its minima, so a higher saddle may lie there. Its own record lists a doubt.", "r²SCAN+rVV10": 0.3, "HSE06-D3(BJ)": 0.22, "rev-vdW-DF2": 0.43, "RPBE": 1.42, "ωB97M-V": 0.27}, {"member": "fluorinated bixbyite Y₂O₃(111), with 3.1 F per nm²", "note": "F* + SiHCl(CH₃)₂ → Cl* + SiHF(CH₃)₂. Si goes to a bridging F of the same Y atom. Its own record lists a doubt.", "r²SCAN+rVV10": 0.35, "HSE06-D3(BJ)": 0.23, "rev-vdW-DF2": 0.47, "RPBE": 1.38, "ωB97M-V": 0.37}, {"member": "fluorinated monoclinic HfO₂(-111), with 18.3 F per nm²", "note": "F* + SiHCl(CH₃)₂ → Cl* + SiHF(CH₃)₂. Si goes to a terminal F of the same Hf atom. In r²SCAN+rVV10 this path's own products lie 0.5 eV above the saddle. It's on the prepared surface, which can rebuild to a lower form. Its own record lists a doubt.", "r²SCAN+rVV10": 0.44, "HSE06-D3(BJ)": 0.38, "rev-vdW-DF2": 0.55, "RPBE": 1.59, "ωB97M-V": 0.39}, {"member": "fluorinated monoclinic ZrO₂(-111), with 18.0 F per nm²", "note": "F* + SiHCl(CH₃)₂ → Cl* + SiHF(CH₃)₂. Si goes to a terminal F of the same Zr atom. In r²SCAN+rVV10 this path's own products lie 0.4 eV above the saddle. It's on the prepared surface, which can rebuild to a lower form. Its own record lists a doubt.", "r²SCAN+rVV10": 0.43, "HSE06-D3(BJ)": 0.37, "rev-vdW-DF2": 0.52, "RPBE": 1.55, "ωB97M-V": 0.4}, {"member": "fluorinated rutile SnO₂(110), with 9.3 F per nm²", "note": "F* + SiHCl(CH₃)₂ → Cl* + SiHF(CH₃)₂. Si goes to a terminal F of the same Sn atom. Its own record lists a doubt.", "r²SCAN+rVV10": 0.6, "HSE06-D3(BJ)": 0.65, "rev-vdW-DF2": 0.62, "RPBE": 1.73}, {"member": "fluorinated wurtzite ZnO(10-10), with 11.9 F per nm²", "note": "F* + SiHCl(CH₃)₂ → Cl* + SiHF(CH₃)₂. Si goes to a bridging F of the same Zn atom. In r²SCAN+rVV10 another proposed path, which wasn't followed, has a saddle 0.2 eV lower. It's on the prepared surface, which can rebuild to a lower form. Its own record lists a doubt. ", "r²SCAN+rVV10": -0.11, "HSE06-D3(BJ)": -0.03, "rev-vdW-DF2": 0.09, "RPBE": 1.09, "ωB97M-V": -0.08}, {"member": "fluorinated α-Al₂O₃(0001), with 10.2 F per nm²", "note": "F* + SiHCl(CH₃)₂ → Cl* + SiHF(CH₃)₂. Si goes to a terminal F of the same Al atom. It's on the prepared surface, which can rebuild to a lower form. Its own record lists a doubt.", "r²SCAN+rVV10": -0.26, "HSE06-D3(BJ)": -0.29, "rev-vdW-DF2": -0.17, "RPBE": 0.64, "ωB97M-V": -0.29}, {"member": "fluorinated α-Al₂O₃(0001), with 15.3 F per nm²", "note": "F* + SiHCl(CH₃)₂ → Cl* + SiHF(CH₃)₂. Si goes to a bridging F of the same Al atom. The path also pulls the metal atom from its site. Its path ends far above the lowest product."}, {"member": "fluorinated β-Ga₂O₃(010), with 11.6 F per nm²", "note": "F* + SiHCl(CH₃)₂ → Cl* + SiHF(CH₃)₂. Si goes to a terminal F that isn't bonded to that Ga atom. Once the gas had left, the ligand moved to another atom. It's on the prepared surface, which can rebuild to a lower form. Its own record lists a doubt.", "r²SCAN+rVV10": -0.54, "HSE06-D3(BJ)": -0.42, "rev-vdW-DF2": -0.28, "RPBE": 1.08, "ωB97M-V": -0.54}, {"member": "α-AlF₃(01-12) at its fivefold site", "note": "F* + SiHCl(CH₃)₂ → Cl* + SiHF(CH₃)₂. Si goes to a terminal F that isn't bonded to that Al atom. In r²SCAN+rVV10 this path's own products lie 0.5 eV above the saddle. Once the gas had left, the ligand moved to another atom.", "r²SCAN+rVV10": -0.51, "HSE06-D3(BJ)": -0.41, "rev-vdW-DF2": -0.32, "RPBE": 0.72, "ωB97M-V": -0.5}, {"member": "α-AlF₃(01-12) at its sixfold site", "note": "F* + SiHCl(CH₃)₂ → Cl* + SiHF(CH₃)₂. Si goes to a terminal F of the same Al atom. DFT also followed a path whose top lies 0.59 eV lower. Its path's highest saddle is another motion's."}, {"member": "α-AlF₃(01-12) with one added AlF₃ unit", "note": "F* + SiHCl(CH₃)₂ → Cl* + SiHF(CH₃)₂. Si goes to a bridging F of the same Al atom.", "r²SCAN+rVV10": 0.24, "HSE06-D3(BJ)": 0.36, "rev-vdW-DF2": 0.28, "RPBE": 1.27, "ωB97M-V": 0.27}, {"member": "α-AlF₃(11-20)", "note": "F* + SiHCl(CH₃)₂ → Cl* + SiHF(CH₃)₂. Si goes to a terminal F of the same Al atom. In r²SCAN+rVV10 this path's own products lie 0.4 eV above the saddle.", "r²SCAN+rVV10": -0.51, "HSE06-D3(BJ)": -0.45, "rev-vdW-DF2": -0.35, "RPBE": 0.5, "ωB97M-V": -0.49}, {"member": "α-cristobalite SiO₂(101) with 4.9 F per nm²", "note": "F* + SiHCl(CH₃)₂ → Cl* + SiHF(CH₃)₂. Si goes to a terminal F of the same Si atom.", "r²SCAN+rVV10": 1.48, "CCSD(T) on a cluster": 1.66, "HSE06-D3(BJ)": 1.47, "rev-vdW-DF2": 1.44, "RPBE": 2.14, "ωB97M-V": 1.45}, {"member": "β-PbF₂(111)", "note": "F* + SiHCl(CH₃)₂ → Cl* + SiHF(CH₃)₂. Si goes to a bridging F of the same Pb atom. With a first anionic ligand this site rebuilds locally, which in three cases gained only 0.1 to 0.2 eV in r²SCAN+rVV10. The other methods probably differ mostly over that, and not over the exchange. The vacancy rebuilds likewise. It's on the prepared surface, which can rebuild to a lower form. Its own record lists a doubt.", "r²SCAN+rVV10": -0.05, "HSE06-D3(BJ)": -0.14, "rev-vdW-DF2": 0.11, "RPBE": 0.84, "ωB97M-V": -0.01}, {"member": "β-Si₃N₄(0001) with 6.0 F and 6.0 NH per nm²", "note": "F* + SiHCl(CH₃)₂ → Cl* + SiHF(CH₃)₂. Si goes to a terminal F of the same Si atom. Its own record lists a doubt.", "r²SCAN+rVV10": 1.76, "CCSD(T) on a cluster": 1.82, "HSE06-D3(BJ)": 1.74, "rev-vdW-DF2": 1.75, "RPBE": 2.93, "ωB97M-V": 1.68}, {"member": "β-ZrF₄(-111)", "note": "F* + SiHCl(CH₃)₂ → Cl* + SiHF(CH₃)₂. Si goes to a terminal F of the same Zr atom. Its own record lists a doubt.", "r²SCAN+rVV10": 0.3, "HSE06-D3(BJ)": 0.35, "rev-vdW-DF2": 0.42, "RPBE": 1.13, "ωB97M-V": 0.32}, {"member": "β-ZrF₄(100)", "note": "F* + SiHCl(CH₃)₂ → Cl* + SiHF(CH₃)₂. Si goes to a terminal F of the same Zr atom.", "r²SCAN+rVV10": -0.07, "HSE06-D3(BJ)": -0.02, "rev-vdW-DF2": 0.1, "RPBE": 1.1, "ωB97M-V": -0.07}, {"member": "β-ZrF₄(100) with one added ZrF₄ unit", "note": "F* + SiHCl(CH₃)₂ → Cl* + SiHF(CH₃)₂. Si goes to a terminal F of the same Zr atom. Its starting surface lies 0.1 eV above its lowest form. Its own record lists a doubt.", "r²SCAN+rVV10": -0.12, "HSE06-D3(BJ)": -0.07, "rev-vdW-DF2": 0.02, "RPBE": 0.74, "ωB97M-V": -0.1}], "agreement": {"margin": 0.03, "all methods but RPBE and CCSD(T) on a cluster": {"on_each_member's_sign": {"agree": 30, "disagree": 4, "too_close_to_tell": 7}, "on_each_pair's_order": {"agree": 712, "disagree": 34, "too_close_to_tell": 74}}, "all methods": {"on_each_member's_sign": {"agree": 14, "disagree": 22, "too_close_to_tell": 5}, "on_each_pair's_order": {"agree": 624, "disagree": 119, "too_close_to_tell": 77}}, "HSE06-D3(BJ) against r²SCAN+rVV10": {"on_each_member's_sign": {"agree": 35, "disagree": 0, "too_close_to_tell": 6}, "on_each_pair's_order": {"agree": 747, "disagree": 13, "too_close_to_tell": 60}, "mean_difference": 0.0234, "mean_absolute_difference_as_percent_of_the_mean_size": 14.6, "mean_absolute_difference_in_changes_between_members_as_percent_of_their_mean_size": 12.8}, "rev-vdW-DF2 against r²SCAN+rVV10": {"on_each_member's_sign": {"agree": 33, "disagree": 4, "too_close_to_tell": 4}, "on_each_pair's_order": {"agree": 759, "disagree": 4, "too_close_to_tell": 57}, "mean_difference": 0.126, "mean_absolute_difference_as_percent_of_the_mean_size": 34.2, "mean_absolute_difference_in_changes_between_members_as_percent_of_their_mean_size": 15.2}, "ωB97M-V against r²SCAN+rVV10": {"on_each_member's_sign": {"agree": 36, "disagree": 0, "too_close_to_tell": 4}, "on_each_pair's_order": {"agree": 724, "disagree": 1, "too_close_to_tell": 55}, "mean_difference": 0.003, "mean_absolute_difference_as_percent_of_the_mean_size": 8.0, "mean_absolute_difference_in_changes_between_members_as_percent_of_their_mean_size": 7.4}, "RPBE against r²SCAN+rVV10": {"on_each_member's_sign": {"agree": 17, "disagree": 22, "too_close_to_tell": 2}, "on_each_pair's_order": {"agree": 667, "disagree": 87, "too_close_to_tell": 66}, "mean_difference": 1.04, "mean_absolute_difference_as_percent_of_the_mean_size": 264.5, "mean_absolute_difference_in_changes_between_members_as_percent_of_their_mean_size": 41.5}, "CCSD(T) on a cluster against r²SCAN+rVV10": {"on_each_member's_sign": {"agree": 3, "disagree": 0}, "on_each_pair's_order": {"agree": 3, "disagree": 0}, "mean_difference": 0.143, "mean_absolute_difference_as_percent_of_the_mean_size": 9.4, "mean_absolute_difference_in_changes_between_members_as_percent_of_their_mean_size": 30.2}}}, {"quantity": "the adsorption energy, in eV", "methods_and_checks": [{"for": ["CaF₂(111)", "CdF₂(111)", "GaF₃(01-12) at its fivefold site", "GaF₃(01-12) at its sixfold site", "GaN(0001), with three F for every four top Ga atoms", "HfF₄(100)", "HfF₄(100) with one added HfF₄ unit", "InF₃(01-12)", "LaF₃(0001)", "LiF(100)", "MgF₂(110)", "ScF₃(100) at its fivefold site", "SnF₄(001)", "YF₃(010)", "ZnF₂(110)", "ZnF₂(110) with one added ZnF₂ unit", "amorphous AlF₃", "amorphous AlOF", "amorphous Al₂O₃ with 7.2 F per nm²", "amorphous GaF₃", "amorphous HfF₄", "amorphous HfOF₂", "amorphous HfO₂ with 6.7 F per nm²", "amorphous ZrF₄", "fluorinated bixbyite In₂O₃(111), with 3.4 F per nm²", "fluorinated bixbyite Y₂O₃(111), with 3.1 F per nm²", "fluorinated monoclinic HfO₂(-111), with 18.3 F per nm²", "fluorinated monoclinic ZrO₂(-111), with 18.0 F per nm²", "fluorinated rutile SnO₂(110), with 9.3 F per nm²", "fluorinated wurtzite ZnO(10-10), with 11.9 F per nm²", "fluorinated α-Al₂O₃(0001), with 10.2 F per nm²", "fluorinated α-Al₂O₃(0001), with 15.3 F per nm²", "fluorinated β-Ga₂O₃(010), with 11.6 F per nm²", "α-AlF₃(01-12) at its fivefold site", "α-AlF₃(01-12) at its sixfold site", "α-AlF₃(01-12) with one added AlF₃ unit", "α-AlF₃(11-20)", "β-PbF₂(111)", "β-ZrF₄(-111)", "β-ZrF₄(100)", "β-ZrF₄(100) with one added ZrF₄ unit"], "about": "A model of a step in thermal atomic layer etching. Materials and reagents are varied systematically, so this pair needn't be a known or workable etch. A star marks what is bound to the surface. Each gas is the one written molecule, though some would condense or form dimers, as those of Al and Ga do strongly. Plane-wave PAW DFT on slabs in the DFT code, with no zero-point terms. A learned potential proposed the structures, r²SCAN+rVV10 converged them, and any other method is a single point on those. This sort missed our check against the temperatures at which chlorosilanes begin to exchange Cl for F on fluoride powders, which tests only an order. Over 14 cases, the path's highest point over the free reagent in r²SCAN+rVV10 put 16 of 22 like pairs (73%) in the measured order, where the mark was 75% and chance gives 50%. No other reagent or sort of surface was tested. Si(CH₃)₄, which doesn't react, lay above SiCl₄ on 5 of the 5 fluorides that have both values, where the mark was 5 of 6. No single step's measured barrier was found. RPBE has no dispersion term, so can put a state that dispersion binds, as it does a large adsorbed molecule, far too high. The methods' agreement is therefore also counted without it. A search with twice the effort and another seed led DFT to a highest saddle or a product over 0.1 eV lower in 8 of 28 repeated cases (by up to 1.19 eV), and to another sort of outcome in 3. On bare oxides alone, it found a lower one in 4 of 7. "}, {"for": ["amorphous SiO₂ with 4.1 F per nm²", "α-cristobalite SiO₂(101) with 4.9 F per nm²", "β-Si₃N₄(0001) with 6.0 F and 6.0 NH per nm²"], "about": "A model of a step in thermal atomic layer etching. Materials and reagents are varied systematically, so this pair needn't be a known or workable etch. A star marks what is bound to the surface. Each gas is the one written molecule, though some would condense or form dimers, as those of Al and Ga do strongly. Plane-wave PAW DFT on slabs in the DFT code, with no zero-point terms. A learned potential proposed the structures, r²SCAN+rVV10 converged them, and any other method is a single point on those. This sort missed our check against the temperatures at which chlorosilanes begin to exchange Cl for F on fluoride powders, which tests only an order. Over 14 cases, the path's highest point over the free reagent in r²SCAN+rVV10 put 16 of 22 like pairs (73%) in the measured order, where the mark was 75% and chance gives 50%. No other reagent or sort of surface was tested. Si(CH₃)₄, which doesn't react, lay above SiCl₄ on 5 of the 5 fluorides that have both values, where the mark was 5 of 6. No single step's measured barrier was found. RPBE has no dispersion term, so can put a state that dispersion binds, as it does a large adsorbed molecule, far too high. The methods' agreement is therefore also counted without it. A value “on a cluster” is a hybrid's on the slab, corrected to the named method on a cluster that is cut from it, and so isn't independent of that hybrid's. A search with twice the effort and another seed led DFT to a highest saddle or a product over 0.1 eV lower in 8 of 28 repeated cases (by up to 1.19 eV), and to another sort of outcome in 3. On bare oxides alone, it found a lower one in 4 of 7. "}], "members": [{"member": "CaF₂(111)", "note": "F* + SiHCl(CH₃)₂ → Cl* + SiHF(CH₃)₂. Its own record lists a doubt.", "r²SCAN+rVV10": -0.42, "HSE06-D3(BJ)": -0.53, "rev-vdW-DF2": -0.33, "RPBE": 0.21, "ωB97M-V": -0.42}, {"member": "CdF₂(111)", "note": "F* + SiHCl(CH₃)₂ → Cl* + SiHF(CH₃)₂.", "r²SCAN+rVV10": -0.57, "HSE06-D3(BJ)": -0.55, "rev-vdW-DF2": -0.41, "RPBE": 0.33, "ωB97M-V": -0.51}, {"member": "GaF₃(01-12) at its fivefold site", "note": "F* + SiHCl(CH₃)₂ → Cl* + SiHF(CH₃)₂. Once the gas had left, the ligand moved to another atom.", "r²SCAN+rVV10": -1.17, "HSE06-D3(BJ)": -1.05, "rev-vdW-DF2": -0.97, "RPBE": -0.04, "ωB97M-V": -1.14}, {"member": "GaF₃(01-12) at its sixfold site", "note": "F* + SiHCl(CH₃)₂ → Cl* + SiHF(CH₃)₂. Its own record lists a doubt.", "r²SCAN+rVV10": -1.22, "HSE06-D3(BJ)": -1.1, "rev-vdW-DF2": -1.03, "RPBE": -0.12, "ωB97M-V": -1.11}, {"member": "GaN(0001), with three F for every four top Ga atoms", "note": "F* + SiHCl(CH₃)₂ → Cl* + SiHF(CH₃)₂. Its own record lists a doubt.", "r²SCAN+rVV10": -1.48, "HSE06-D3(BJ)": -1.69, "rev-vdW-DF2": -1.19, "RPBE": -0.21, "ωB97M-V": -1.37}, {"member": "HfF₄(100)", "note": "F* + SiHCl(CH₃)₂ → Cl* + SiHF(CH₃)₂.", "r²SCAN+rVV10": -1.02, "HSE06-D3(BJ)": -0.95, "rev-vdW-DF2": -0.79, "RPBE": 0.24, "ωB97M-V": -1.06}, {"member": "HfF₄(100) with one added HfF₄ unit", "note": "F* + SiHCl(CH₃)₂ → Cl* + SiHF(CH₃)₂. Its starting surface lies 0.1 eV above its lowest form. Its own record lists a doubt.", "r²SCAN+rVV10": -1.04, "HSE06-D3(BJ)": -0.98, "rev-vdW-DF2": -0.79, "RPBE": 0.3, "ωB97M-V": -1.06}, {"member": "InF₃(01-12)", "note": "F* + SiHCl(CH₃)₂ → Cl* + SiHF(CH₃)₂.", "r²SCAN+rVV10": -0.53, "HSE06-D3(BJ)": -0.51, "rev-vdW-DF2": -0.42, "RPBE": 0.28, "ωB97M-V": -0.47}, {"member": "LaF₃(0001)", "note": "F* + SiHCl(CH₃)₂ → Cl* + SiHF(CH₃)₂. Its own record lists a doubt.", "r²SCAN+rVV10": -0.62, "HSE06-D3(BJ)": -0.67, "rev-vdW-DF2": -0.48, "RPBE": 0.36, "ωB97M-V": -0.65}, {"member": "LiF(100)", "note": "F* + SiHCl(CH₃)₂ → Cl* + SiHF(CH₃)₂. Its own record lists a doubt.", "r²SCAN+rVV10": -0.37, "HSE06-D3(BJ)": -0.57, "rev-vdW-DF2": -0.28, "RPBE": 0.22, "ωB97M-V": -0.37}, {"member": "MgF₂(110)", "note": "F* + SiHCl(CH₃)₂ → Cl* + SiHF(CH₃)₂. Once the gas had left, the ligand moved to another atom.", "r²SCAN+rVV10": -1.01, "HSE06-D3(BJ)": -1.07, "rev-vdW-DF2": -0.87, "RPBE": -0.12, "ωB97M-V": -0.99}, {"member": "ScF₃(100) at its fivefold site", "note": "F* + SiHCl(CH₃)₂ → Cl* + SiHF(CH₃)₂.", "r²SCAN+rVV10": -1.03, "HSE06-D3(BJ)": -1.02, "rev-vdW-DF2": -0.84, "RPBE": 0.01, "ωB97M-V": -1.03}, {"member": "SnF₄(001)", "note": "F* + SiHCl(CH₃)₂ → Cl* + SiHF(CH₃)₂. Its own record lists a doubt.", "r²SCAN+rVV10": -0.44, "HSE06-D3(BJ)": -0.28, "rev-vdW-DF2": -0.62, "RPBE": -0.03, "ωB97M-V": -0.42}, {"member": "YF₃(010)", "note": "F* + SiHCl(CH₃)₂ → Cl* + SiHF(CH₃)₂.", "r²SCAN+rVV10": -0.62, "HSE06-D3(BJ)": -0.65, "rev-vdW-DF2": -0.48, "RPBE": 0.32, "ωB97M-V": -0.63}, {"member": "ZnF₂(110)", "note": "F* + SiHCl(CH₃)₂ → Cl* + SiHF(CH₃)₂.", "r²SCAN+rVV10": -1.16, "HSE06-D3(BJ)": -1.06, "rev-vdW-DF2": -0.95, "RPBE": -0.03, "ωB97M-V": -1.04}, {"member": "ZnF₂(110) with one added ZnF₂ unit", "note": "F* + SiHCl(CH₃)₂ → Cl* + SiHF(CH₃)₂. Its own record lists a doubt.", "r²SCAN+rVV10": -1.08, "HSE06-D3(BJ)": -1.06, "rev-vdW-DF2": -0.98, "RPBE": -0.45, "ωB97M-V": -1.03}, {"member": "amorphous AlF₃", "note": "F* + SiHCl(CH₃)₂ → Cl* + SiHF(CH₃)₂. Its own record lists a doubt.", "r²SCAN+rVV10": -1.16, "HSE06-D3(BJ)": -1.15, "rev-vdW-DF2": -1.01, "RPBE": -0.21, "ωB97M-V": -1.15}, {"member": "amorphous AlOF", "note": "No reliable value was found."}, {"member": "amorphous Al₂O₃ with 7.2 F per nm²", "note": "F* + SiHCl(CH₃)₂ → Cl* + SiHF(CH₃)₂. It's on the prepared surface, which can rebuild to a lower form. Its own record lists a doubt.", "r²SCAN+rVV10": -0.88, "HSE06-D3(BJ)": -0.96, "rev-vdW-DF2": -0.78, "RPBE": -0.05, "ωB97M-V": -0.92}, {"member": "amorphous GaF₃", "note": "F* + SiHCl(CH₃)₂ → Cl* + SiHF(CH₃)₂. Its own record lists a doubt.", "r²SCAN+rVV10": -0.65, "HSE06-D3(BJ)": -0.55, "rev-vdW-DF2": -0.53, "RPBE": 0.08, "ωB97M-V": -0.6}, {"member": "amorphous HfF₄", "note": "F* + SiHCl(CH₃)₂ → Cl* + SiHF(CH₃)₂. Its own record lists a doubt.", "r²SCAN+rVV10": -0.88, "HSE06-D3(BJ)": -0.84, "rev-vdW-DF2": -0.69, "RPBE": 0.17, "ωB97M-V": -0.88}, {"member": "amorphous HfOF₂", "note": "F* + SiHCl(CH₃)₂ → Cl* + SiHF(CH₃)₂. Its starting surface lies 0.2 eV above its lowest form. Its own record lists a doubt.", "r²SCAN+rVV10": -1.0, "HSE06-D3(BJ)": -0.99, "rev-vdW-DF2": -0.74, "RPBE": 0.41, "ωB97M-V": -1.02}, {"member": "amorphous HfO₂ with 6.7 F per nm²", "note": "F* + SiHCl(CH₃)₂ → Cl* + SiHF(CH₃)₂. The whole face can rebuild to a lower form. Its starting surface lies 0.2 eV above its lowest form. Its own record lists a doubt.", "r²SCAN+rVV10": -1.02, "HSE06-D3(BJ)": -1.18, "rev-vdW-DF2": -0.85, "RPBE": 0.15, "ωB97M-V": -1.08}, {"member": "amorphous SiO₂ with 4.1 F per nm²", "note": "F* + SiHCl(CH₃)₂ → Cl* + SiHF(CH₃)₂. It's on the prepared surface, which can rebuild to a lower form. Its own record lists a doubt.", "r²SCAN+rVV10": -0.47, "CCSD(T) on a cluster": -0.5, "HSE06-D3(BJ)": -0.56, "rev-vdW-DF2": -0.4, "RPBE": 0.49, "ωB97M-V": -0.51}, {"member": "amorphous ZrF₄", "note": "F* + SiHCl(CH₃)₂ → Cl* + SiHF(CH₃)₂. Its own record lists a doubt.", "r²SCAN+rVV10": -0.73, "HSE06-D3(BJ)": -0.76, "rev-vdW-DF2": -0.56, "RPBE": 0.43, "ωB97M-V": -0.75}, {"member": "fluorinated bixbyite In₂O₃(111), with 3.4 F per nm²", "note": "F* + SiHCl(CH₃)₂ → Cl* + SiHF(CH₃)₂. Its own record lists a doubt.", "r²SCAN+rVV10": -0.93, "HSE06-D3(BJ)": -1.01, "rev-vdW-DF2": -0.77, "RPBE": 0.07, "ωB97M-V": -0.92}, {"member": "fluorinated bixbyite Y₂O₃(111), with 3.1 F per nm²", "note": "F* + SiHCl(CH₃)₂ → Cl* + SiHF(CH₃)₂. Its own record lists a doubt. ", "r²SCAN+rVV10": -0.86, "HSE06-D3(BJ)": -1.06, "rev-vdW-DF2": -0.77, "RPBE": -0.06, "ωB97M-V": -0.89}, {"member": "fluorinated monoclinic HfO₂(-111), with 18.3 F per nm²", "note": "F* + SiHCl(CH₃)₂ → Cl* + SiHF(CH₃)₂. It's on the prepared surface, which can rebuild to a lower form. Its own record lists a doubt.", "r²SCAN+rVV10": -0.66, "HSE06-D3(BJ)": -0.8, "rev-vdW-DF2": -0.52, "RPBE": 0.37, "ωB97M-V": -0.66}, {"member": "fluorinated monoclinic ZrO₂(-111), with 18.0 F per nm²", "note": "F* + SiHCl(CH₃)₂ → Cl* + SiHF(CH₃)₂. It's on the prepared surface, which can rebuild to a lower form. Its own record lists a doubt.", "r²SCAN+rVV10": -0.66, "HSE06-D3(BJ)": -0.78, "rev-vdW-DF2": -0.52, "RPBE": 0.42, "ωB97M-V": -0.69}, {"member": "fluorinated rutile SnO₂(110), with 9.3 F per nm²", "note": "F* + SiHCl(CH₃)₂ → Cl* + SiHF(CH₃)₂. Its own record lists a doubt.", "r²SCAN+rVV10": -0.48, "HSE06-D3(BJ)": -0.52, "rev-vdW-DF2": -0.45, "RPBE": 0.14}, {"member": "fluorinated wurtzite ZnO(10-10), with 11.9 F per nm²", "note": "F* + SiHCl(CH₃)₂ → Cl* + SiHF(CH₃)₂. It's on the prepared surface, which can rebuild to a lower form. Its own record lists a doubt.", "r²SCAN+rVV10": -0.63, "HSE06-D3(BJ)": -0.58, "rev-vdW-DF2": -0.43, "RPBE": 0.5, "ωB97M-V": -0.61}, {"member": "fluorinated α-Al₂O₃(0001), with 10.2 F per nm²", "note": "F* + SiHCl(CH₃)₂ → Cl* + SiHF(CH₃)₂. It's on the prepared surface, which can rebuild to a lower form. Its own record lists a doubt.", "r²SCAN+rVV10": -0.75, "HSE06-D3(BJ)": -0.77, "rev-vdW-DF2": -0.63, "RPBE": 0.14, "ωB97M-V": -0.77}, {"member": "fluorinated α-Al₂O₃(0001), with 15.3 F per nm²", "note": "F* + SiHCl(CH₃)₂ → Cl* + SiHF(CH₃)₂. Its own record lists a doubt.", "r²SCAN+rVV10": -0.28, "HSE06-D3(BJ)": -0.38, "rev-vdW-DF2": -0.25, "RPBE": 0.15, "ωB97M-V": -0.31}, {"member": "fluorinated β-Ga₂O₃(010), with 11.6 F per nm²", "note": "F* + SiHCl(CH₃)₂ → Cl* + SiHF(CH₃)₂. Once the gas had left, the ligand moved to another atom. It's on the prepared surface, which can rebuild to a lower form. Its own record lists a doubt.", "r²SCAN+rVV10": -1.08, "HSE06-D3(BJ)": -1.06, "rev-vdW-DF2": -0.89, "RPBE": 0.1, "ωB97M-V": -1.07}, {"member": "α-AlF₃(01-12) at its fivefold site", "note": "F* + SiHCl(CH₃)₂ → Cl* + SiHF(CH₃)₂. Once the gas had left, the ligand moved to another atom.", "r²SCAN+rVV10": -1.11, "HSE06-D3(BJ)": -1.04, "rev-vdW-DF2": -0.93, "RPBE": -0.05, "ωB97M-V": -1.1}, {"member": "α-AlF₃(01-12) at its sixfold site", "note": "F* + SiHCl(CH₃)₂ → Cl* + SiHF(CH₃)₂. Its own record lists a doubt.", "r²SCAN+rVV10": -1.11, "HSE06-D3(BJ)": -1.04, "rev-vdW-DF2": -0.93, "RPBE": -0.05, "ωB97M-V": -1.1}, {"member": "α-AlF₃(01-12) with one added AlF₃ unit", "note": "F* + SiHCl(CH₃)₂ → Cl* + SiHF(CH₃)₂.", "r²SCAN+rVV10": -1.1, "HSE06-D3(BJ)": -1.07, "rev-vdW-DF2": -0.94, "RPBE": -0.08, "ωB97M-V": -1.05}, {"member": "α-AlF₃(11-20)", "note": "F* + SiHCl(CH₃)₂ → Cl* + SiHF(CH₃)₂.", "r²SCAN+rVV10": -1.05, "HSE06-D3(BJ)": -1.02, "rev-vdW-DF2": -0.89, "RPBE": -0.14, "ωB97M-V": -1.03}, {"member": "α-cristobalite SiO₂(101) with 4.9 F per nm²", "note": "F* + SiHCl(CH₃)₂ → Cl* + SiHF(CH₃)₂.", "r²SCAN+rVV10": -0.41, "CCSD(T) on a cluster": -0.42, "HSE06-D3(BJ)": -0.45, "rev-vdW-DF2": -0.35, "RPBE": 0.21, "ωB97M-V": -0.43}, {"member": "β-PbF₂(111)", "note": "F* + SiHCl(CH₃)₂ → Cl* + SiHF(CH₃)₂. With a first anionic ligand this site rebuilds locally, which in three cases gained only 0.1 to 0.2 eV in r²SCAN+rVV10. The other methods probably differ mostly over that, and not over the exchange. The vacancy rebuilds likewise. It's on the prepared surface, which can rebuild to a lower form. Its own record lists a doubt.", "r²SCAN+rVV10": -0.48, "HSE06-D3(BJ)": -0.55, "rev-vdW-DF2": -0.36, "RPBE": 0.27, "ωB97M-V": -0.5}, {"member": "β-Si₃N₄(0001) with 6.0 F and 6.0 NH per nm²", "note": "F* + SiHCl(CH₃)₂ → Cl* + SiHF(CH₃)₂. Its own record lists a doubt.", "r²SCAN+rVV10": -0.53, "CCSD(T) on a cluster": -0.57, "HSE06-D3(BJ)": -0.6, "rev-vdW-DF2": -0.44, "RPBE": 0.32, "ωB97M-V": -0.57}, {"member": "β-ZrF₄(-111)", "note": "F* + SiHCl(CH₃)₂ → Cl* + SiHF(CH₃)₂. Its own record lists a doubt.", "r²SCAN+rVV10": -0.65, "HSE06-D3(BJ)": -0.67, "rev-vdW-DF2": -0.51, "RPBE": 0.32, "ωB97M-V": -0.68}, {"member": "β-ZrF₄(100)", "note": "F* + SiHCl(CH₃)₂ → Cl* + SiHF(CH₃)₂.", "r²SCAN+rVV10": -0.94, "HSE06-D3(BJ)": -0.9, "rev-vdW-DF2": -0.73, "RPBE": 0.31, "ωB97M-V": -0.97}, {"member": "β-ZrF₄(100) with one added ZrF₄ unit", "note": "F* + SiHCl(CH₃)₂ → Cl* + SiHF(CH₃)₂. Its starting surface lies 0.1 eV above its lowest form. Its own record lists a doubt.", "r²SCAN+rVV10": -0.98, "HSE06-D3(BJ)": -0.94, "rev-vdW-DF2": -0.75, "RPBE": 0.32, "ωB97M-V": -1.0}], "agreement": {"margin": 0.03, "all methods but RPBE and CCSD(T) on a cluster": {"on_each_member's_sign": {"agree": 43, "disagree": 0}, "on_each_pair's_order": {"agree": 680, "disagree": 64, "too_close_to_tell": 159}}, "all methods": {"on_each_member's_sign": {"agree": 12, "disagree": 28, "too_close_to_tell": 3}, "on_each_pair's_order": {"agree": 489, "disagree": 261, "too_close_to_tell": 153}}, "HSE06-D3(BJ) against r²SCAN+rVV10": {"on_each_member's_sign": {"agree": 43, "disagree": 0}, "on_each_pair's_order": {"agree": 732, "disagree": 32, "too_close_to_tell": 139}, "mean_difference": -0.0165, "mean_absolute_difference_as_percent_of_the_mean_size": 8.9, "mean_absolute_difference_in_changes_between_members_as_percent_of_their_mean_size": 31.1}, "rev-vdW-DF2 against r²SCAN+rVV10": {"on_each_member's_sign": {"agree": 43, "disagree": 0}, "on_each_pair's_order": {"agree": 778, "disagree": 17, "too_close_to_tell": 108}, "mean_difference": 0.144, "mean_absolute_difference_as_percent_of_the_mean_size": 18.6, "mean_absolute_difference_in_changes_between_members_as_percent_of_their_mean_size": 24.1}, "ωB97M-V against r²SCAN+rVV10": {"on_each_member's_sign": {"agree": 42, "disagree": 0}, "on_each_pair's_order": {"agree": 750, "disagree": 7, "too_close_to_tell": 104}, "mean_difference": 0.00524, "mean_absolute_difference_as_percent_of_the_mean_size": 3.8, "mean_absolute_difference_in_changes_between_members_as_percent_of_their_mean_size": 13.9}, "RPBE against r²SCAN+rVV10": {"on_each_member's_sign": {"agree": 12, "disagree": 28, "too_close_to_tell": 3}, "on_each_pair's_order": {"agree": 551, "disagree": 214, "too_close_to_tell": 138}, "mean_difference": 0.96, "mean_absolute_difference_as_percent_of_the_mean_size": 117.0, "mean_absolute_difference_in_changes_between_members_as_percent_of_their_mean_size": 82.2}, "CCSD(T) on a cluster against r²SCAN+rVV10": {"on_each_member's_sign": {"agree": 3, "disagree": 0}, "on_each_pair's_order": {"agree": 3, "disagree": 0}, "mean_difference": -0.0267, "mean_absolute_difference_as_percent_of_the_mean_size": 5.7, "mean_absolute_difference_in_changes_between_members_as_percent_of_their_mean_size": 25.0}}}, {"quantity": "the reaction energy, in eV", "methods_and_checks": [{"for": ["CaF₂(111)", "CdF₂(111)", "GaF₃(01-12) at its fivefold site", "GaF₃(01-12) at its sixfold site", "GaN(0001), with three F for every four top Ga atoms", "HfF₄(100)", "HfF₄(100) with one added HfF₄ unit", "InF₃(01-12)", "LaF₃(0001)", "LiF(100)", "MgF₂(110)", "ScF₃(100) at its fivefold site", "SnF₄(001)", "YF₃(010)", "ZnF₂(110)", "ZnF₂(110) with one added ZnF₂ unit", "amorphous AlF₃", "amorphous AlOF", "amorphous Al₂O₃ with 7.2 F per nm²", "amorphous GaF₃", "amorphous HfF₄", "amorphous HfOF₂", "amorphous HfO₂ with 6.7 F per nm²", "amorphous ZrF₄", "fluorinated bixbyite In₂O₃(111), with 3.4 F per nm²", "fluorinated bixbyite Y₂O₃(111), with 3.1 F per nm²", "fluorinated monoclinic HfO₂(-111), with 18.3 F per nm²", "fluorinated monoclinic ZrO₂(-111), with 18.0 F per nm²", "fluorinated rutile SnO₂(110), with 9.3 F per nm²", "fluorinated wurtzite ZnO(10-10), with 11.9 F per nm²", "fluorinated α-Al₂O₃(0001), with 10.2 F per nm²", "fluorinated α-Al₂O₃(0001), with 15.3 F per nm²", "fluorinated β-Ga₂O₃(010), with 11.6 F per nm²", "α-AlF₃(01-12) at its fivefold site", "α-AlF₃(01-12) at its sixfold site", "α-AlF₃(01-12) with one added AlF₃ unit", "α-AlF₃(11-20)", "β-PbF₂(111)", "β-ZrF₄(-111)", "β-ZrF₄(100)", "β-ZrF₄(100) with one added ZrF₄ unit"], "about": "A model of a step in thermal atomic layer etching. Materials and reagents are varied systematically, so this pair needn't be a known or workable etch. A star marks what is bound to the surface. Each gas is the one written molecule, though some would condense or form dimers, as those of Al and Ga do strongly. Plane-wave PAW DFT on slabs in the DFT code, with no zero-point terms. A learned potential proposed the structures, r²SCAN+rVV10 converged them, and any other method is a single point on those. This sort missed our check against the temperatures at which chlorosilanes begin to exchange Cl for F on fluoride powders, which tests only an order. Over 14 cases, the path's highest point over the free reagent in r²SCAN+rVV10 put 16 of 22 like pairs (73%) in the measured order, where the mark was 75% and chance gives 50%. No other reagent or sort of surface was tested. Si(CH₃)₄, which doesn't react, lay above SiCl₄ on 5 of the 5 fluorides that have both values, where the mark was 5 of 6. No single step's measured barrier was found. RPBE has no dispersion term, so can put a state that dispersion binds, as it does a large adsorbed molecule, far too high. The methods' agreement is therefore also counted without it. A search with twice the effort and another seed led DFT to a highest saddle or a product over 0.1 eV lower in 8 of 28 repeated cases (by up to 1.19 eV), and to another sort of outcome in 3. On bare oxides alone, it found a lower one in 4 of 7. "}, {"for": ["amorphous SiO₂ with 4.1 F per nm²", "α-cristobalite SiO₂(101) with 4.9 F per nm²", "β-Si₃N₄(0001) with 6.0 F and 6.0 NH per nm²"], "about": "A model of a step in thermal atomic layer etching. Materials and reagents are varied systematically, so this pair needn't be a known or workable etch. A star marks what is bound to the surface. Each gas is the one written molecule, though some would condense or form dimers, as those of Al and Ga do strongly. Plane-wave PAW DFT on slabs in the DFT code, with no zero-point terms. A learned potential proposed the structures, r²SCAN+rVV10 converged them, and any other method is a single point on those. This sort missed our check against the temperatures at which chlorosilanes begin to exchange Cl for F on fluoride powders, which tests only an order. Over 14 cases, the path's highest point over the free reagent in r²SCAN+rVV10 put 16 of 22 like pairs (73%) in the measured order, where the mark was 75% and chance gives 50%. No other reagent or sort of surface was tested. Si(CH₃)₄, which doesn't react, lay above SiCl₄ on 5 of the 5 fluorides that have both values, where the mark was 5 of 6. No single step's measured barrier was found. RPBE has no dispersion term, so can put a state that dispersion binds, as it does a large adsorbed molecule, far too high. The methods' agreement is therefore also counted without it. A value “on a cluster” is a hybrid's on the slab, corrected to the named method on a cluster that is cut from it, and so isn't independent of that hybrid's. A search with twice the effort and another seed led DFT to a highest saddle or a product over 0.1 eV lower in 8 of 28 repeated cases (by up to 1.19 eV), and to another sort of outcome in 3. On bare oxides alone, it found a lower one in 4 of 7. "}], "members": [{"member": "CaF₂(111)", "note": "F* + SiHCl(CH₃)₂ → Cl* + SiHF(CH₃)₂. Its own record lists a doubt.", "r²SCAN+rVV10": -0.58, "HSE06-D3(BJ)": -0.63, "rev-vdW-DF2": -0.47, "RPBE": -0.32, "ωB97M-V": -0.58}, {"member": "CdF₂(111)", "note": "F* + SiHCl(CH₃)₂ → Cl* + SiHF(CH₃)₂.", "r²SCAN+rVV10": -1.16, "HSE06-D3(BJ)": -1.21, "rev-vdW-DF2": -1.09, "RPBE": -0.86, "ωB97M-V": -1.15}, {"member": "GaF₃(01-12) at its fivefold site", "note": "F* + SiHCl(CH₃)₂ → Cl* + SiHF(CH₃)₂. Once the gas had left, the ligand moved to another atom. A first search with the ligand held on the reacting atom put it 0.2 eV higher in r²SCAN+rVV10.", "r²SCAN+rVV10": -0.6, "HSE06-D3(BJ)": -0.61, "rev-vdW-DF2": -0.6, "RPBE": -0.46, "ωB97M-V": -0.64}, {"member": "GaF₃(01-12) at its sixfold site", "note": "F* + SiHCl(CH₃)₂ → Cl* + SiHF(CH₃)₂. Its own record lists a doubt.", "r²SCAN+rVV10": -0.6, "HSE06-D3(BJ)": -0.61, "rev-vdW-DF2": -0.6, "RPBE": -0.46, "ωB97M-V": -0.64}, {"member": "GaN(0001), with three F for every four top Ga atoms", "note": "F* + SiHCl(CH₃)₂ → Cl* + SiHF(CH₃)₂. The surface after is in the lowest form that was found with the ligand on that atom, and not the path's own. In that form, a ligand is mainly bonded to a neighbouring Ga atom. Its own record lists a doubt.", "r²SCAN+rVV10": -0.84, "rev-vdW-DF2": -0.83, "RPBE": -0.64, "HSE06-D3(BJ)": -0.94, "ωB97M-V": -0.85}, {"member": "HfF₄(100)", "note": "F* + SiHCl(CH₃)₂ → Cl* + SiHF(CH₃)₂.", "r²SCAN+rVV10": -0.15, "HSE06-D3(BJ)": -0.15, "rev-vdW-DF2": -0.11, "RPBE": 0.03, "ωB97M-V": -0.16}, {"member": "HfF₄(100) with one added HfF₄ unit", "note": "F* + SiHCl(CH₃)₂ → Cl* + SiHF(CH₃)₂. The surfaces before and after are each in the lowest form that was found with the ligand on that atom, and not the path's own. Any moves count from a rebuilt surface, 0.09 eV below the prepared one in r²SCAN+rVV10, in which the Hf atom has 6 F as neighbours. r²SCAN+rVV10 chose those forms, and in rev-vdW-DF2, RPBE and HSE06-D3(BJ) the path's own starting surface is lower, and in rev-vdW-DF2 and RPBE the path's own product is lower. Its own record lists a doubt.", "r²SCAN+rVV10": -0.17, "rev-vdW-DF2": -0.11, "RPBE": -0.04, "HSE06-D3(BJ)": -0.16, "ωB97M-V": -0.16}, {"member": "InF₃(01-12)", "note": "F* + SiHCl(CH₃)₂ → Cl* + SiHF(CH₃)₂.", "r²SCAN+rVV10": -0.71, "HSE06-D3(BJ)": -0.74, "rev-vdW-DF2": -0.71, "RPBE": -0.55, "ωB97M-V": -0.71}, {"member": "LaF₃(0001)", "note": "F* + SiHCl(CH₃)₂ → Cl* + SiHF(CH₃)₂. The surface after is in the lowest form that was found with the ligand on that atom, and not the path's own. Its own record lists a doubt.", "r²SCAN+rVV10": -0.55, "rev-vdW-DF2": -0.46, "RPBE": -0.26, "HSE06-D3(BJ)": -0.6, "ωB97M-V": -0.6}, {"member": "LiF(100)", "note": "F* + SiHCl(CH₃)₂ → Cl* + SiHF(CH₃)₂. The surface after is in the lowest form that was found with the ligand on that atom, and not the path's own. Its own record lists a doubt.", "r²SCAN+rVV10": -0.1, "rev-vdW-DF2": 0.0, "RPBE": 0.12, "HSE06-D3(BJ)": -0.2, "ωB97M-V": -0.13}, {"member": "MgF₂(110)", "note": "F* + SiHCl(CH₃)₂ → Cl* + SiHF(CH₃)₂. Once the gas had left, the ligand moved to another atom. A first search with the ligand held on the reacting atom put it 0.5 eV higher in r²SCAN+rVV10.", "r²SCAN+rVV10": -0.04, "HSE06-D3(BJ)": -0.07, "rev-vdW-DF2": 0.05, "RPBE": 0.2, "ωB97M-V": -0.06}, {"member": "ScF₃(100) at its fivefold site", "note": "F* + SiHCl(CH₃)₂ → Cl* + SiHF(CH₃)₂.", "r²SCAN+rVV10": -0.35, "HSE06-D3(BJ)": -0.26, "rev-vdW-DF2": -0.23, "RPBE": -0.01, "ωB97M-V": -0.39}, {"member": "SnF₄(001)", "note": "F* + SiHCl(CH₃)₂ → Cl* + SiHF(CH₃)₂. Its own record lists a doubt.", "r²SCAN+rVV10": -0.69, "HSE06-D3(BJ)": -0.73, "rev-vdW-DF2": -0.69, "RPBE": -0.54, "ωB97M-V": -0.74}, {"member": "YF₃(010)", "note": "F* + SiHCl(CH₃)₂ → Cl* + SiHF(CH₃)₂.", "r²SCAN+rVV10": -0.27, "HSE06-D3(BJ)": -0.3, "rev-vdW-DF2": -0.2, "RPBE": -0.02, "ωB97M-V": -0.3}, {"member": "ZnF₂(110)", "note": "F* + SiHCl(CH₃)₂ → Cl* + SiHF(CH₃)₂. The surface after is in the lowest form that was found with the ligand on that atom, and not the path's own.", "r²SCAN+rVV10": -0.65, "rev-vdW-DF2": -0.65, "RPBE": -0.42, "HSE06-D3(BJ)": -0.6, "ωB97M-V": -0.67}, {"member": "ZnF₂(110) with one added ZnF₂ unit", "note": "F* + SiHCl(CH₃)₂ → Cl* + SiHF(CH₃)₂. The surface after is in the lowest form that was found with the ligand on that atom, and not the path's own. r²SCAN+rVV10 chose that product, and in RPBE the path's own is lower. Its own record lists a doubt.", "r²SCAN+rVV10": -0.8, "rev-vdW-DF2": -0.79, "RPBE": -0.66, "HSE06-D3(BJ)": -0.83, "ωB97M-V": -0.8}, {"member": "amorphous AlF₃", "note": "F* + SiHCl(CH₃)₂ → Cl* + SiHF(CH₃)₂. Its own record lists a doubt.", "r²SCAN+rVV10": -0.07, "HSE06-D3(BJ)": -0.07, "rev-vdW-DF2": -0.04, "RPBE": -0.01, "ωB97M-V": -0.08}, {"member": "amorphous AlOF", "note": "F* + SiHCl(CH₃)₂ → Cl* + SiHF(CH₃)₂. The surfaces before and after are each in the lowest form that was found with the ligand on that atom, and not the path's own. In that form, 1 of the surface's own O has changed site. That state's energy includes this, on which the methods can differ much. Any moves count from a rebuilt surface, 0.21 eV below the prepared one in r²SCAN+rVV10, in which the Al atom has 4 F and 2 O as neighbours. An O and an F have also traded sites about 5 Å from that atom, which gives 0.05 eV of that gain. Its own record lists a doubt.", "r²SCAN+rVV10": -0.11, "rev-vdW-DF2": -0.04, "RPBE": 0.07, "HSE06-D3(BJ)": -0.12, "ωB97M-V": -0.1}, {"member": "amorphous Al₂O₃ with 7.2 F per nm²", "note": "F* + SiHCl(CH₃)₂ → Cl* + SiHF(CH₃)₂. It's on the prepared surface, which can rebuild to a lower form. Its own record lists a doubt.", "r²SCAN+rVV10": -0.16, "HSE06-D3(BJ)": -0.17, "rev-vdW-DF2": -0.12, "RPBE": -0.04, "ωB97M-V": -0.17}, {"member": "amorphous GaF₃", "note": "F* + SiHCl(CH₃)₂ → Cl* + SiHF(CH₃)₂. Its own record lists a doubt.", "r²SCAN+rVV10": -0.75, "HSE06-D3(BJ)": -0.75, "rev-vdW-DF2": -0.74, "RPBE": -0.66, "ωB97M-V": -0.78}, {"member": "amorphous HfF₄", "note": "F* + SiHCl(CH₃)₂ → Cl* + SiHF(CH₃)₂. Its own record lists a doubt.", "r²SCAN+rVV10": -0.21, "HSE06-D3(BJ)": -0.2, "rev-vdW-DF2": -0.15, "RPBE": 0.0, "ωB97M-V": -0.21}, {"member": "amorphous HfOF₂", "note": "F* + SiHCl(CH₃)₂ → Cl* + SiHF(CH₃)₂. The surfaces before and after are each in the lowest form that was found with the ligand on that atom, and not the path's own. Any moves count from a rebuilt surface, 0.24 eV below the prepared one in r²SCAN+rVV10, in which the Hf atom has moved 2.1 Å and has 6 F and 1 O as neighbours. r²SCAN+rVV10 chose those forms, and in RPBE the path's own starting surface is lower, and in RPBE the path's own product is lower. Its own record lists a doubt.", "r²SCAN+rVV10": -0.15, "rev-vdW-DF2": -0.1, "RPBE": -0.03, "HSE06-D3(BJ)": -0.15, "ωB97M-V": -0.15}, {"member": "amorphous HfO₂ with 6.7 F per nm²", "note": "F* + SiHCl(CH₃)₂ → Cl* + SiHF(CH₃)₂. The whole face can rebuild to a lower form. The surfaces before and after are each in the lowest form that was found with the ligand on that atom, and not the path's own. Any moves count from a rebuilt surface, 0.21 eV below the prepared one in r²SCAN+rVV10, in which the Hf atom has 5 F and 1 O as neighbours. An O and an F beside that atom have traded sites. Its own record lists a doubt.", "r²SCAN+rVV10": -0.19, "rev-vdW-DF2": -0.18, "RPBE": -0.06, "HSE06-D3(BJ)": -0.27, "ωB97M-V": -0.2}, {"member": "amorphous SiO₂ with 4.1 F per nm²", "note": "F* + SiHCl(CH₃)₂ → Cl* + SiHF(CH₃)₂. It's on the prepared surface, which can rebuild to a lower form. Its own record lists a doubt.", "r²SCAN+rVV10": 0.18, "CCSD(T) on a cluster": 0.2, "HSE06-D3(BJ)": 0.17, "rev-vdW-DF2": 0.16, "RPBE": 0.19, "ωB97M-V": 0.16}, {"member": "amorphous ZrF₄", "note": "F* + SiHCl(CH₃)₂ → Cl* + SiHF(CH₃)₂. Its own record lists a doubt.", "r²SCAN+rVV10": -0.14, "HSE06-D3(BJ)": -0.12, "rev-vdW-DF2": -0.08, "RPBE": 0.01, "ωB97M-V": -0.1}, {"member": "fluorinated bixbyite In₂O₃(111), with 3.4 F per nm²", "note": "F* + SiHCl(CH₃)₂ → Cl* + SiHF(CH₃)₂. Its own record lists a doubt. ", "r²SCAN+rVV10": -0.78, "HSE06-D3(BJ)": -0.87, "rev-vdW-DF2": -0.73, "RPBE": -0.51, "ωB97M-V": -0.81}, {"member": "fluorinated bixbyite Y₂O₃(111), with 3.1 F per nm²", "note": "No reliable value was found."}, {"member": "fluorinated monoclinic HfO₂(-111), with 18.3 F per nm²", "note": "F* + SiHCl(CH₃)₂ → Cl* + SiHF(CH₃)₂. It's on the prepared surface, which can rebuild to a lower form. The surface after is in the lowest form that was found with the ligand on that atom, and not the path's own. Its own record lists a doubt.", "r²SCAN+rVV10": 0.03, "rev-vdW-DF2": 0.05, "RPBE": 0.23, "HSE06-D3(BJ)": -0.02, "ωB97M-V": 0.0}, {"member": "fluorinated monoclinic ZrO₂(-111), with 18.0 F per nm²", "note": "F* + SiHCl(CH₃)₂ → Cl* + SiHF(CH₃)₂. It's on the prepared surface, which can rebuild to a lower form. The surface after is in the lowest form that was found with the ligand on that atom, and not the path's own. Its own record lists a doubt.", "r²SCAN+rVV10": 0.01, "rev-vdW-DF2": 0.04, "RPBE": 0.22, "HSE06-D3(BJ)": -0.02, "ωB97M-V": 0.02}, {"member": "fluorinated rutile SnO₂(110), with 9.3 F per nm²", "note": "F* + SiHCl(CH₃)₂ → Cl* + SiHF(CH₃)₂. Its own record lists a doubt.", "r²SCAN+rVV10": -0.62, "HSE06-D3(BJ)": -0.68, "rev-vdW-DF2": -0.61, "RPBE": -0.41}, {"member": "fluorinated wurtzite ZnO(10-10), with 11.9 F per nm²", "note": "F* + SiHCl(CH₃)₂ → Cl* + SiHF(CH₃)₂. It's on the prepared surface, which can rebuild to a lower form. Its own record lists a doubt.", "r²SCAN+rVV10": -0.93, "HSE06-D3(BJ)": -0.95, "rev-vdW-DF2": -0.89, "RPBE": -0.75, "ωB97M-V": -0.91}, {"member": "fluorinated α-Al₂O₃(0001), with 10.2 F per nm²", "note": "F* + SiHCl(CH₃)₂ → Cl* + SiHF(CH₃)₂. It's on the prepared surface, which can rebuild to a lower form. Its own record lists a doubt.", "r²SCAN+rVV10": -0.19, "HSE06-D3(BJ)": -0.22, "rev-vdW-DF2": -0.16, "RPBE": -0.08, "ωB97M-V": -0.21}, {"member": "fluorinated α-Al₂O₃(0001), with 15.3 F per nm²", "note": "F* + SiHCl(CH₃)₂ → Cl* + SiHF(CH₃)₂. The surface after is in the lowest form that was found with the ligand on that atom, and not the path's own. Its own record lists a doubt.", "r²SCAN+rVV10": 0.76, "rev-vdW-DF2": 0.74, "RPBE": 0.96, "HSE06-D3(BJ)": 0.65, "ωB97M-V": 0.69}, {"member": "fluorinated β-Ga₂O₃(010), with 11.6 F per nm²", "note": "F* + SiHCl(CH₃)₂ → Cl* + SiHF(CH₃)₂. It's on the prepared surface, which can rebuild to a lower form. The surface after is in the lowest form that was found with the ligand on that atom, and not the path's own. Its own record lists a doubt.", "r²SCAN+rVV10": -0.78, "rev-vdW-DF2": -0.75, "RPBE": -0.55, "HSE06-D3(BJ)": -0.83, "ωB97M-V": -0.77}, {"member": "α-AlF₃(01-12) at its fivefold site", "note": "F* + SiHCl(CH₃)₂ → Cl* + SiHF(CH₃)₂. Once the gas had left, the ligand moved to another atom. A first search with the ligand held on the reacting atom put it 0.6 eV higher in r²SCAN+rVV10.", "r²SCAN+rVV10": -0.04, "HSE06-D3(BJ)": -0.05, "rev-vdW-DF2": -0.01, "RPBE": 0.09, "ωB97M-V": -0.07}, {"member": "α-AlF₃(01-12) at its sixfold site", "note": "F* + SiHCl(CH₃)₂ → Cl* + SiHF(CH₃)₂. Its own record lists a doubt.", "r²SCAN+rVV10": -0.04, "HSE06-D3(BJ)": -0.05, "rev-vdW-DF2": -0.02, "RPBE": 0.09, "ωB97M-V": -0.07}, {"member": "α-AlF₃(01-12) with one added AlF₃ unit", "note": "F* + SiHCl(CH₃)₂ → Cl* + SiHF(CH₃)₂. The surface after is in the lowest form that was found with the ligand on that atom, and not the path's own.", "r²SCAN+rVV10": -0.08, "rev-vdW-DF2": -0.05, "RPBE": -0.03, "HSE06-D3(BJ)": -0.07, "ωB97M-V": -0.09}, {"member": "α-AlF₃(11-20)", "note": "F* + SiHCl(CH₃)₂ → Cl* + SiHF(CH₃)₂.", "r²SCAN+rVV10": -0.12, "HSE06-D3(BJ)": -0.12, "rev-vdW-DF2": -0.08, "RPBE": 0.04, "ωB97M-V": -0.14}, {"member": "α-cristobalite SiO₂(101) with 4.9 F per nm²", "note": "F* + SiHCl(CH₃)₂ → Cl* + SiHF(CH₃)₂.", "r²SCAN+rVV10": 0.14, "CCSD(T) on a cluster": 0.15, "HSE06-D3(BJ)": 0.12, "rev-vdW-DF2": 0.12, "RPBE": 0.19, "ωB97M-V": 0.12}, {"member": "β-PbF₂(111)", "note": "F* + SiHCl(CH₃)₂ → Cl* + SiHF(CH₃)₂. With a first anionic ligand this site rebuilds locally, which in three cases gained only 0.1 to 0.2 eV in r²SCAN+rVV10. The other methods probably differ mostly over that, and not over the exchange. The vacancy rebuilds likewise. It's on the prepared surface, which can rebuild to a lower form. Its own record lists a doubt.", "r²SCAN+rVV10": -0.87, "HSE06-D3(BJ)": -0.56, "rev-vdW-DF2": -0.25, "RPBE": 0.49, "ωB97M-V": -0.82}, {"member": "β-Si₃N₄(0001) with 6.0 F and 6.0 NH per nm²", "note": "F* + SiHCl(CH₃)₂ → Cl* + SiHF(CH₃)₂. Its own record lists a doubt.", "r²SCAN+rVV10": 0.26, "CCSD(T) on a cluster": 0.24, "HSE06-D3(BJ)": 0.18, "rev-vdW-DF2": 0.23, "RPBE": 0.37, "ωB97M-V": 0.22}, {"member": "β-ZrF₄(-111)", "note": "F* + SiHCl(CH₃)₂ → Cl* + SiHF(CH₃)₂. Its own record lists a doubt.", "r²SCAN+rVV10": -0.12, "HSE06-D3(BJ)": -0.11, "rev-vdW-DF2": -0.07, "RPBE": 0.02, "ωB97M-V": -0.09}, {"member": "β-ZrF₄(100)", "note": "F* + SiHCl(CH₃)₂ → Cl* + SiHF(CH₃)₂.", "r²SCAN+rVV10": -0.14, "HSE06-D3(BJ)": -0.12, "rev-vdW-DF2": -0.08, "RPBE": 0.06, "ωB97M-V": -0.11}, {"member": "β-ZrF₄(100) with one added ZrF₄ unit", "note": "F* + SiHCl(CH₃)₂ → Cl* + SiHF(CH₃)₂. The surfaces before and after are each in the lowest form that was found with the ligand on that atom, and not the path's own. Any moves count from a rebuilt surface, 0.06 eV below the prepared one in r²SCAN+rVV10, in which the Zr atom has 6 F as neighbours. r²SCAN+rVV10 chose those forms, and in rev-vdW-DF2, RPBE and HSE06-D3(BJ) the path's own starting surface is lower, and in rev-vdW-DF2, RPBE and HSE06-D3(BJ) the path's own product is lower. Its own record lists a doubt.", "r²SCAN+rVV10": -0.14, "rev-vdW-DF2": -0.08, "RPBE": -0.01, "HSE06-D3(BJ)": -0.12, "ωB97M-V": -0.1}], "agreement": {"margin": 0.03, "all methods but RPBE and CCSD(T) on a cluster": {"on_each_member's_sign": {"agree": 37, "disagree": 1, "too_close_to_tell": 5}, "on_each_pair's_order": {"agree": 758, "disagree": 26, "too_close_to_tell": 119}}, "all methods": {"on_each_member's_sign": {"agree": 23, "disagree": 8, "too_close_to_tell": 12}, "on_each_pair's_order": {"agree": 682, "disagree": 80, "too_close_to_tell": 141}}, "HSE06-D3(BJ) against r²SCAN+rVV10": {"on_each_member's_sign": {"agree": 41, "disagree": 0, "too_close_to_tell": 2}, "on_each_pair's_order": {"agree": 787, "disagree": 19, "too_close_to_tell": 97}, "mean_difference": -0.0151, "mean_absolute_difference_as_percent_of_the_mean_size": 10.8, "mean_absolute_difference_in_changes_between_members_as_percent_of_their_mean_size": 13.7}, "rev-vdW-DF2 against r²SCAN+rVV10": {"on_each_member's_sign": {"agree": 37, "disagree": 1, "too_close_to_tell": 5}, "on_each_pair's_order": {"agree": 798, "disagree": 12, "too_close_to_tell": 93}, "mean_difference": 0.0495, "mean_absolute_difference_as_percent_of_the_mean_size": 14.2, "mean_absolute_difference_in_changes_between_members_as_percent_of_their_mean_size": 15.6}, "ωB97M-V against r²SCAN+rVV10": {"on_each_member's_sign": {"agree": 40, "disagree": 0, "too_close_to_tell": 2}, "on_each_pair's_order": {"agree": 757, "disagree": 0, "too_close_to_tell": 104}, "mean_difference": -0.011, "mean_absolute_difference_as_percent_of_the_mean_size": 6.3, "mean_absolute_difference_in_changes_between_members_as_percent_of_their_mean_size": 7.0}, "RPBE against r²SCAN+rVV10": {"on_each_member's_sign": {"agree": 23, "disagree": 8, "too_close_to_tell": 12}, "on_each_pair's_order": {"agree": 717, "disagree": 58, "too_close_to_tell": 128}, "mean_difference": 0.198, "mean_absolute_difference_as_percent_of_the_mean_size": 52.3, "mean_absolute_difference_in_changes_between_members_as_percent_of_their_mean_size": 30.9}, "CCSD(T) on a cluster against r²SCAN+rVV10": {"on_each_member's_sign": {"agree": 3, "disagree": 0}, "on_each_pair's_order": {"agree": 3, "disagree": 0}, "mean_difference": 0.00333, "mean_absolute_difference_as_percent_of_the_mean_size": 8.6, "mean_absolute_difference_in_changes_between_members_as_percent_of_their_mean_size": 33.3}}}]}